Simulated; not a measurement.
{"material": "Sn in Au at 500 K", "family": "solutes at the grain boundaries of liners, plugs and other chip metals", "design": {"metal": "Au", "solute": "Sn", "kelvin": 500}, "subject": "A solute's segregation to high-angle grain boundaries of a metal", "method": "The DFT code: r²SCAN with PAW at 420 eV and Gaussian smearing of 0.2 eV, extrapolated to none, with spin where the host is Co, and a starting spin on solutes that may keep one. One solute lies in a crystal of 96 to 128 atoms, or at one of three high-angle boundaries in a periodic bicrystal of 80 to 112. The learned potential PET-OMat (or PET-MAD, for Ti, and for O and F in Co, Mo and W) picks up to four sites at each, and DFT relaxes them. The boundaries' widths, the harmonic vibrations and the thermal expansion come from such a potential. White and Coghlan's isotherm combines the sites. Each energy is corrected, from DFT's stress, for the strain that the cell would release if the grain could swell or the boundary widen. The boundary's stiffness is the potential's.", "check_against_measurements": {"summary": "No usable free energy of one solute was found measured in any of these metals, so the checks are on others. On fourteen pairs in Cu, Ni, Al, Pt and Nb, the change between two solutes was 0.28 eV off, against 0.46 for predicting no change, and on ten in Fe it was 0.55 against 0.35, mostly since P and S were 1.1 and 0.7 eV too strong, with nearly every large change in the right direction. The measured values were about 0.6 of ours, so the error grows with the strength. Four pairs in hcp metals were checked, which is too few for a verdict. Ca and Y in Mg (−0.37 and −0.25 eV) were near the −0.32 and −0.27 that we derived from single boundaries' profiles (Mouhib 2024, whose own value from the peak is about −0.16, and Robson 2016). Co and Cr in Zr were too strong by 1.2 and 0.5 eV, against tracer diffusion's −0.07 and 0 (Corvalán Moya 2007), and the cause is unchecked. In an as-grown Ru film, which needn't be at equilibrium, one impurity that segregates in our calculation wasn't enriched at the boundaries (Wang and co-workers). Nothing checks the deepest site or the added volume, and the clean boundaries' energies, which the reports print, failed a check against hot metals, by threefold in W and Mo.", "properties": {"free energy of segregation to the boundaries": {"bar": "unchecked", "least_change_taken_as_resolved": "0.7 eV"}}, "failed": {"a clean boundary's energy": "an error in a change of 0.60 in the logarithm, against a bar of 0.30 and 0.50 for predicting no change"}}, "limits": "Three ordered boundaries stand for a polycrystal's. The sites fill independently, so solutes neither attract nor repel one another, beyond their own images 5 to 10 Å away. Whether the solute would dissolve or precipitate isn't tested. A site is set aside if the boundary rebuilds around it and stays so without the solute. In the small cell one grain can slide about 1 Å towards a solute. Such sites are kept, and their number is rough. A solute with no preference comes out near −0.05 eV, since the sites that are counted can make several monolayers. The boundaries in Ti, hcp Co and Au include twins or other boundaries of low energy, since some that are more general rebuild in the potential. r²SCAN in the DFT code gives hcp Co a fault of −75 mJ/m², against a measured 27 (Korner 1983), and magnetises Pd, which is held nonmagnetic here. The causes are unchecked. A solute with spin starts from one state in each cell, and no lower one is sought. In test cells of non-magnetic metals, of which only Cu's had a grain boundary, other starts lowered none by more than 0.13 eV, except Co in Au (0.7 eV). At the twist boundaries of Ti and hcp Co, the k-mesh lacks some of the cell's symmetry along its long axis, which the DFT code may warn of. The effect wasn't measured.", "values": [{"property": "volume that one dissolved atom adds", "value": 5.087, "unit": "Å³"}, {"property": "free energy of segregation to the boundaries", "value": -0.454, "unit": "eV"}, {"property": "segregation energy at the deepest site that was calculated", "value": -0.454, "unit": "eV"}], "free_energy_of_segregation_eV_by_kelvin": {"400": -0.451, "500": -0.454, "600": -0.459, "700": -0.469, "800": -0.485, "900": -0.505}, "report": "Au is fcc here, with a = 4.124 Å and a bulk modulus of 153 GPa.\nIn the grain, Sn (in place of one Au, 12 neighbours at 2.95 Å and the next at 4.14) changes the volume by +5.09 Å³, or +29% of one Au atom's. The learned potential PET-OMat relaxed that cell, and r²SCAN's forces on it were too small to ask for a further step.\nThe energy to move one Sn from the grain to each site, without vibrations, so that a negative one attracts it. The learned potential PET-OMat picked and first relaxed these sites, and r²SCAN in the DFT code relaxed them further wherever its forces asked for that. A site's number names a place in that clean boundary, and is the same for every solute in this metal. Its count can take in other sites that are nearly alike.\n  Σ9(221) tilt, clean 0.28 J/m² at 0 K:\n    -0.23 eV, counted as 7.8 sites/nm² (in place of one Au, 0.0 Å from site 1, with like sites only 2.92 Å apart, 10 neighbours at 2.76–2.93 Å and the next at 4.02)\n    -0.22 eV, counted as 7.8 sites/nm² (in place of one Au, 0.1 Å from site 3, with like sites only 2.92 Å apart, 10 neighbours at 2.73–3.03 Å and the next at 3.54)\n    -0.14 eV, counted as 7.8 sites/nm² (in place of one Au, 0.1 Å from site 6, with like sites only 2.92 Å apart, 11 neighbours at 2.84–3.05 Å and the next at 4.03)\n  Σ11(113) tilt, clean 0.12 J/m² at 0 K:\n    -0.19 eV, counted as 14.2 sites/nm² (in place of one Au, 0.0 Å from site 1, with like sites only 2.75 Å apart, 11 neighbours at 2.72–3.05 Å and the next at 3.99)\n    -0.17 eV, counted as 21.3 sites/nm² (in place of one Au, 0.0 Å from site 3, with like sites only 2.92 Å apart, 12 neighbours at 2.93–3.04 Å and the next at 4.13)\n    -0.00 eV, counted as 7.1 sites/nm² (in place of one Au, 0.0 Å from site 4, with like sites only 2.86 Å apart, 12 neighbours at 2.87–3.02 Å and the next at 4.05)\n  Σ5(100) twist, clean 0.32 J/m² at 0 K:\n    -0.45 eV, counted as 18.8 sites/nm² (in place of one Au, 0.0 Å from site 1, with like sites only 2.70 Å apart, 10 neighbours at 2.67–3.09 Å and the next at 3.68)\n    -0.41 eV, counted as 4.7 sites/nm² (in place of one Au, 0.0 Å from site 2, 12 neighbours at 2.96–3.17 Å and the next at 4.08)\n    -0.19 eV, counted as 18.8 sites/nm² (in place of one Au, 0.1 Å from site 3, 12 neighbours at 2.84–3.14 Å and the next at 4.01)\n    +0.02 eV, counted as 9.4 sites/nm² (interstitial, 9 neighbours at 2.64–2.98 Å and the next at 3.49)\nTo the three boundaries together, at 500 K and a quarter of a monolayer, the free energy of segregation is -0.45 eV. It would be -0.41 without the vibrations and thermal expansion, which are the learned potential's, on the structures that it relaxed.", "cells": [{"cell": "clean grain", "dft_version": "0.2.0", "k_mesh": [6, 6, 6], "energy_eV": -1421658.4147126144, "stress_GPa": [[-0.0061, 0.0, 0.0], [0.0, -0.0061, 0.0], [0.0, 0.0, -0.0061]], "total_site_moment_bohr_magnetons": 0.0, "start_made_by": "the ideal lattice", "start_angstrom": {"symbols": ["Au", "Au", "Au", "Au", "Au", "Au", "Au", "Au", "Au", "Au", "Au", "Au", "Au", "Au", "Au", "Au", "Au", "Au", "Au", "Au", "Au", "Au", "Au", "Au", "Au", "Au", "Au", "Au", "Au", "Au", "Au", "Au", "Au", "Au", "Au", "Au", "Au", "Au", "Au", "Au", "Au", "Au", "Au", "Au", "Au", "Au", "Au", "Au", "Au", "Au", "Au", "Au", "Au", "Au", "Au", "Au", "Au", "Au", "Au", "Au", "Au", "Au", "Au", "Au", "Au", "Au", "Au", "Au", "Au", "Au", "Au", "Au", "Au", "Au", "Au", "Au", "Au", "Au", "Au", "Au", "Au", "Au", "Au", "Au", "Au", "Au", "Au", "Au", "Au", "Au", "Au", "Au", "Au", "Au", "Au", "Au", "Au", "Au", "Au", "Au", "Au", "Au", "Au", "Au", "Au", "Au", "Au", "Au"], "cell": [[12.3729, 0.0, 0.0], [0.0, 12.3729, 0.0], [0.0, 0.0, 12.3729]], "positions": [[0.0, 0.0, 0.0], [0.0, 2.06215, 2.06215], [2.06215, 0.0, 2.06215], [2.06215, 2.06215, 0.0], [0.0, 0.0, 4.1243], [0.0, 2.06215, 6.18645], [2.06215, 0.0, 6.18645], [2.06215, 2.06215, 4.1243], [0.0, 0.0, 8.2486], [0.0, 2.06215, 10.31075], [2.06215, 0.0, 10.31075], [2.06215, 2.06215, 8.2486], [0.0, 4.1243, 0.0], [0.0, 6.18645, 2.06215], [2.06215, 4.1243, 2.06215], [2.06215, 6.18645, 0.0], [0.0, 4.1243, 4.1243], [0.0, 6.18645, 6.18645], [2.06215, 4.1243, 6.18645], [2.06215, 6.18645, 4.1243], [0.0, 4.1243, 8.2486], [0.0, 6.18645, 10.31075], [2.06215, 4.1243, 10.31075], [2.06215, 6.18645, 8.2486], [0.0, 8.2486, 0.0], [0.0, 10.31075, 2.06215], [2.06215, 8.2486, 2.06215], [2.06215, 10.31075, 0.0], [0.0, 8.2486, 4.1243], [0.0, 10.31075, 6.18645], [2.06215, 8.2486, 6.18645], [2.06215, 10.31075, 4.1243], [0.0, 8.2486, 8.2486], [0.0, 10.31075, 10.31075], [2.06215, 8.2486, 10.31075], [2.06215, 10.31075, 8.2486], [4.1243, 0.0, 0.0], [4.1243, 2.06215, 2.06215], [6.18645, 0.0, 2.06215], [6.18645, 2.06215, 0.0], [4.1243, 0.0, 4.1243], [4.1243, 2.06215, 6.18645], [6.18645, 0.0, 6.18645], [6.18645, 2.06215, 4.1243], [4.1243, 0.0, 8.2486], [4.1243, 2.06215, 10.31075], [6.18645, 0.0, 10.31075], [6.18645, 2.06215, 8.2486], [4.1243, 4.1243, 0.0], [4.1243, 6.18645, 2.06215], [6.18645, 4.1243, 2.06215], [6.18645, 6.18645, 0.0], [4.1243, 4.1243, 4.1243], [4.1243, 6.18645, 6.18645], [6.18645, 4.1243, 6.18645], [6.18645, 6.18645, 4.1243], [4.1243, 4.1243, 8.2486], [4.1243, 6.18645, 10.31075], [6.18645, 4.1243, 10.31075], [6.18645, 6.18645, 8.2486], [4.1243, 8.2486, 0.0], [4.1243, 10.31075, 2.06215], [6.18645, 8.2486, 2.06215], [6.18645, 10.31075, 0.0], [4.1243, 8.2486, 4.1243], [4.1243, 10.31075, 6.18645], [6.18645, 8.2486, 6.18645], [6.18645, 10.31075, 4.1243], [4.1243, 8.2486, 8.2486], [4.1243, 10.31075, 10.31075], [6.18645, 8.2486, 10.31075], [6.18645, 10.31075, 8.2486], [8.2486, 0.0, 0.0], [8.2486, 2.06215, 2.06215], [10.31075, 0.0, 2.06215], [10.31075, 2.06215, 0.0], [8.2486, 0.0, 4.1243], [8.2486, 2.06215, 6.18645], [10.31075, 0.0, 6.18645], [10.31075, 2.06215, 4.1243], [8.2486, 0.0, 8.2486], [8.2486, 2.06215, 10.31075], [10.31075, 0.0, 10.31075], [10.31075, 2.06215, 8.2486], [8.2486, 4.1243, 0.0], [8.2486, 6.18645, 2.06215], [10.31075, 4.1243, 2.06215], [10.31075, 6.18645, 0.0], [8.2486, 4.1243, 4.1243], [8.2486, 6.18645, 6.18645], [10.31075, 4.1243, 6.18645], [10.31075, 6.18645, 4.1243], [8.2486, 4.1243, 8.2486], [8.2486, 6.18645, 10.31075], [10.31075, 4.1243, 10.31075], [10.31075, 6.18645, 8.2486], [8.2486, 8.2486, 0.0], [8.2486, 10.31075, 2.06215], [10.31075, 8.2486, 2.06215], [10.31075, 10.31075, 0.0], [8.2486, 8.2486, 4.1243], [8.2486, 10.31075, 6.18645], [10.31075, 8.2486, 6.18645], [10.31075, 10.31075, 4.1243], [8.2486, 8.2486, 8.2486], [8.2486, 10.31075, 10.31075], [10.31075, 8.2486, 10.31075], [10.31075, 10.31075, 8.2486]]}, "relaxed_by_dft_angstrom": {"symbols": ["Au", "Au", "Au", "Au", "Au", "Au", "Au", "Au", "Au", "Au", "Au", "Au", "Au", "Au", "Au", "Au", "Au", "Au", "Au", "Au", "Au", "Au", "Au", "Au", "Au", "Au", "Au", "Au", "Au", "Au", "Au", "Au", "Au", "Au", "Au", "Au", "Au", "Au", "Au", "Au", "Au", "Au", "Au", "Au", "Au", "Au", "Au", "Au", "Au", "Au", "Au", "Au", "Au", "Au", "Au", "Au", "Au", "Au", "Au", "Au", "Au", "Au", "Au", "Au", "Au", "Au", "Au", "Au", "Au", "Au", "Au", "Au", "Au", "Au", "Au", "Au", "Au", "Au", "Au", "Au", "Au", "Au", "Au", "Au", "Au", "Au", "Au", "Au", "Au", "Au", "Au", "Au", "Au", "Au", "Au", "Au", "Au", "Au", "Au", "Au", "Au", "Au", "Au", "Au", "Au", "Au", "Au", "Au"], "cell": [[12.3729, 0.0, 0.0], [0.0, 12.3729, 0.0], [0.0, 0.0, 12.3729]], "positions": [[0.0, 0.0, 0.0], [0.0, 2.06215, 2.06215], [2.06215, 0.0, 2.06215], [2.06215, 2.06215, 0.0], [0.0, 0.0, 4.1243], [0.0, 2.06215, 6.18645], [2.06215, 0.0, 6.18645], [2.06215, 2.06215, 4.1243], [0.0, 0.0, 8.2486], [0.0, 2.06215, 10.31075], [2.06215, 0.0, 10.31075], [2.06215, 2.06215, 8.2486], [0.0, 4.1243, 0.0], [0.0, 6.18645, 2.06215], [2.06215, 4.1243, 2.06215], [2.06215, 6.18645, 0.0], [0.0, 4.1243, 4.1243], [0.0, 6.18645, 6.18645], [2.06215, 4.1243, 6.18645], [2.06215, 6.18645, 4.1243], [0.0, 4.1243, 8.2486], [0.0, 6.18645, 10.31075], [2.06215, 4.1243, 10.31075], [2.06215, 6.18645, 8.2486], [0.0, 8.2486, 0.0], [0.0, 10.31075, 2.06215], [2.06215, 8.2486, 2.06215], [2.06215, 10.31075, 0.0], [0.0, 8.2486, 4.1243], [0.0, 10.31075, 6.18645], [2.06215, 8.2486, 6.18645], [2.06215, 10.31075, 4.1243], [0.0, 8.2486, 8.2486], [0.0, 10.31075, 10.31075], [2.06215, 8.2486, 10.31075], [2.06215, 10.31075, 8.2486], [4.1243, 0.0, 0.0], [4.1243, 2.06215, 2.06215], [6.18645, 0.0, 2.06215], [6.18645, 2.06215, 0.0], [4.1243, 0.0, 4.1243], [4.1243, 2.06215, 6.18645], [6.18645, 0.0, 6.18645], [6.18645, 2.06215, 4.1243], [4.1243, 0.0, 8.2486], [4.1243, 2.06215, 10.31075], [6.18645, 0.0, 10.31075], [6.18645, 2.06215, 8.2486], [4.1243, 4.1243, 0.0], [4.1243, 6.18645, 2.06215], [6.18645, 4.1243, 2.06215], [6.18645, 6.18645, 0.0], [4.1243, 4.1243, 4.1243], [4.1243, 6.18645, 6.18645], [6.18645, 4.1243, 6.18645], [6.18645, 6.18645, 4.1243], [4.1243, 4.1243, 8.2486], [4.1243, 6.18645, 10.31075], [6.18645, 4.1243, 10.31075], [6.18645, 6.18645, 8.2486], [4.1243, 8.2486, 0.0], [4.1243, 10.31075, 2.06215], [6.18645, 8.2486, 2.06215], [6.18645, 10.31075, 0.0], [4.1243, 8.2486, 4.1243], [4.1243, 10.31075, 6.18645], [6.18645, 8.2486, 6.18645], [6.18645, 10.31075, 4.1243], [4.1243, 8.2486, 8.2486], [4.1243, 10.31075, 10.31075], [6.18645, 8.2486, 10.31075], [6.18645, 10.31075, 8.2486], [8.2486, 0.0, 0.0], [8.2486, 2.06215, 2.06215], [10.31075, 0.0, 2.06215], [10.31075, 2.06215, 0.0], [8.2486, 0.0, 4.1243], [8.2486, 2.06215, 6.18645], [10.31075, 0.0, 6.18645], [10.31075, 2.06215, 4.1243], [8.2486, 0.0, 8.2486], [8.2486, 2.06215, 10.31075], [10.31075, 0.0, 10.31075], [10.31075, 2.06215, 8.2486], [8.2486, 4.1243, 0.0], [8.2486, 6.18645, 2.06215], [10.31075, 4.1243, 2.06215], [10.31075, 6.18645, 0.0], [8.2486, 4.1243, 4.1243], [8.2486, 6.18645, 6.18645], [10.31075, 4.1243, 6.18645], [10.31075, 6.18645, 4.1243], [8.2486, 4.1243, 8.2486], [8.2486, 6.18645, 10.31075], [10.31075, 4.1243, 10.31075], [10.31075, 6.18645, 8.2486], [8.2486, 8.2486, 0.0], [8.2486, 10.31075, 2.06215], [10.31075, 8.2486, 2.06215], [10.31075, 10.31075, 0.0], [8.2486, 8.2486, 4.1243], [8.2486, 10.31075, 6.18645], [10.31075, 8.2486, 6.18645], [10.31075, 10.31075, 4.1243], [8.2486, 8.2486, 8.2486], [8.2486, 10.31075, 10.31075], [10.31075, 8.2486, 10.31075], [10.31075, 10.31075, 8.2486]]}}, {"cell": "grain with one Sn", "site": "in place of one Au, 12 neighbours at 2.95 Å and the next at 4.14", "energy_from_the_grain_eV": 0.0, "k_mesh": [6, 6, 6], "energy_eV": -1414533.4167588144, "stress_GPa": [[-0.4165, 0.0, -0.0], [0.0, -0.4165, -0.0], [-0.0, -0.0, -0.4165]], "total_site_moment_bohr_magnetons": 0.0, "start_made_by": "relaxation in the learned potential PET-OMat", "start_angstrom": {"symbols": ["Sn", "Au", "Au", "Au", "Au", "Au", "Au", "Au", "Au", "Au", "Au", "Au", "Au", "Au", "Au", "Au", "Au", "Au", "Au", "Au", "Au", "Au", "Au", "Au", "Au", "Au", "Au", "Au", "Au", "Au", "Au", "Au", "Au", "Au", "Au", "Au", "Au", "Au", "Au", "Au", "Au", "Au", "Au", "Au", "Au", "Au", "Au", "Au", "Au", "Au", "Au", "Au", "Au", "Au", "Au", "Au", "Au", "Au", "Au", "Au", "Au", "Au", "Au", "Au", "Au", "Au", "Au", "Au", "Au", "Au", "Au", "Au", "Au", "Au", "Au", "Au", "Au", "Au", "Au", "Au", "Au", "Au", "Au", "Au", "Au", "Au", "Au", "Au", "Au", "Au", "Au", "Au", "Au", "Au", "Au", "Au", "Au", "Au", "Au", "Au", "Au", "Au", "Au", "Au", "Au", "Au", "Au", "Au"], "cell": [[12.3729, 0.0, 0.0], [0.0, 12.3729, 0.0], [0.0, 0.0, 12.3729]], "positions": [[0.001141, 0.002503, 0.005775], [0.001141, 2.08762, 2.090892], [2.086258, 0.002503, 2.090892], [2.086258, 2.08762, 0.005775], [0.001141, 0.002503, 4.143867], [0.001141, 2.068877, 6.192225], [2.067516, 0.002503, 6.192225], [2.067208, 2.06857, 4.136233], [0.001141, 0.002503, 8.240583], [0.001141, 2.08762, 10.293559], [2.086258, 0.002503, 10.293559], [2.067208, 2.06857, 8.248217], [0.001141, 4.140595, 0.005775], [0.001141, 6.188953, 2.072149], [2.067208, 4.132961, 2.071842], [2.067516, 6.188953, 0.005775], [0.001141, 4.138598, 4.14187], [0.001141, 6.188953, 6.192225], [2.067566, 4.128903, 6.192225], [2.067566, 6.188953, 4.132175], [0.001141, 4.138598, 8.24258], [0.001141, 6.188953, 10.312301], [2.067208, 4.132961, 10.312608], [2.067566, 6.188953, 8.252275], [0.001141, 8.237311, 0.005775], [0.001141, 10.290287, 2.090892], [2.067208, 8.244945, 2.071842], [2.086258, 10.290287, 0.005775], [0.001141, 8.239308, 4.14187], [0.001141, 10.309029, 6.192225], [2.067566, 8.249003, 6.192225], [2.067208, 10.309336, 4.136233], [0.001141, 8.239308, 8.24258], [0.001141, 10.290287, 10.293559], [2.067208, 8.244945, 10.312608], [2.067208, 10.309336, 8.248217], [4.139234, 0.002503, 0.005775], [4.1316, 2.06857, 2.071842], [6.187591, 0.002503, 2.072149], [6.187591, 2.068877, 0.005775], [4.137236, 0.002503, 4.14187], [4.127541, 2.068927, 6.192225], [6.187591, 0.002503, 6.192225], [6.187591, 2.068927, 4.132175], [4.137236, 0.002503, 8.24258], [4.1316, 2.06857, 10.312608], [6.187591, 0.002503, 10.312301], [6.187591, 2.068927, 8.252275], [4.137236, 4.138598, 0.005775], [4.127541, 6.188953, 2.072199], [6.187591, 4.128903, 2.072199], [6.187591, 6.188953, 0.005775], [4.126776, 4.128137, 4.13141], [4.127921, 6.188953, 6.192225], [6.187591, 4.129283, 6.192225], [6.187591, 6.188953, 4.132555], [4.126776, 4.128137, 8.253041], [4.127541, 6.188953, 10.312251], [6.187591, 4.128903, 10.312251], [6.187591, 6.188953, 8.251895], [4.137236, 8.239308, 0.005775], [4.1316, 10.309336, 2.071842], [6.187591, 8.249003, 2.072199], [6.187591, 10.309029, 0.005775], [4.126776, 8.249769, 4.13141], [4.127541, 10.308979, 6.192225], [6.187591, 8.248623, 6.192225], [6.187591, 10.308979, 4.132175], [4.126776, 8.249769, 8.253041], [4.1316, 10.309336, 10.312608], [6.187591, 8.249003, 10.312251], [6.187591, 10.308979, 8.252275], [8.235949, 0.002503, 0.005775], [8.243583, 2.06857, 2.071842], [10.288925, 0.002503, 2.090892], [10.288925, 2.08762, 0.005775], [8.237946, 0.002503, 4.14187], [8.247642, 2.068927, 6.192225], [10.307667, 0.002503, 6.192225], [10.307975, 2.06857, 4.136233], [8.237946, 0.002503, 8.24258], [8.243583, 2.06857, 10.312608], [10.288925, 0.002503, 10.293559], [10.307975, 2.06857, 8.248217], [8.237946, 4.138598, 0.005775], [8.247642, 6.188953, 2.072199], [10.307975, 4.132961, 2.071842], [10.307667, 6.188953, 0.005775], [8.248407, 4.128137, 4.13141], [8.247262, 6.188953, 6.192225], [10.307617, 4.128903, 6.192225], [10.307617, 6.188953, 4.132175], [8.248407, 4.128137, 8.253041], [8.247642, 6.188953, 10.312251], [10.307975, 4.132961, 10.312608], [10.307617, 6.188953, 8.252275], [8.237946, 8.239308, 0.005775], [8.243583, 10.309336, 2.071842], [10.307975, 8.244945, 2.071842], [10.288925, 10.290287, 0.005775], [8.248407, 8.249769, 4.13141], [8.247642, 10.308979, 6.192225], [10.307617, 8.249003, 6.192225], [10.307975, 10.309336, 4.136233], [8.248407, 8.249769, 8.253041], [8.243583, 10.309336, 10.312608], [10.307975, 8.244945, 10.312608], [10.307975, 10.309336, 8.248217]]}, "relaxed_by_dft_angstrom": {"symbols": ["Sn", "Au", "Au", "Au", "Au", "Au", "Au", "Au", "Au", "Au", "Au", "Au", "Au", "Au", "Au", "Au", "Au", "Au", "Au", "Au", "Au", "Au", "Au", "Au", "Au", "Au", "Au", "Au", "Au", "Au", "Au", "Au", "Au", "Au", "Au", "Au", "Au", "Au", "Au", "Au", "Au", "Au", "Au", "Au", "Au", "Au", "Au", "Au", "Au", "Au", "Au", "Au", "Au", "Au", "Au", "Au", "Au", "Au", "Au", "Au", "Au", "Au", "Au", "Au", "Au", "Au", "Au", "Au", "Au", "Au", "Au", "Au", "Au", "Au", "Au", "Au", "Au", "Au", "Au", "Au", "Au", "Au", "Au", "Au", "Au", "Au", "Au", "Au", "Au", "Au", "Au", "Au", "Au", "Au", "Au", "Au", "Au", "Au", "Au", "Au", "Au", "Au", "Au", "Au", "Au", "Au", "Au", "Au"], "cell": [[12.3729, 0.0, 0.0], [0.0, 12.3729, 0.0], [0.0, 0.0, 12.3729]], "positions": [[0.001141, 0.002503, 0.005775], [0.001141, 2.08762, 2.090892], [2.086258, 0.002503, 2.090892], [2.086258, 2.08762, 0.005775], [0.001141, 0.002503, 4.143867], [0.001141, 2.068877, 6.192225], [2.067515, 0.002503, 6.192225], [2.067208, 2.06857, 4.136233], [0.001141, 0.002503, 8.240583], [0.001141, 2.08762, 10.293559], [2.086258, 0.002503, 10.293559], [2.067208, 2.06857, 8.248217], [0.001141, 4.140595, 0.005775], [0.001141, 6.188953, 2.072149], [2.067208, 4.132961, 2.071842], [2.067515, 6.188953, 0.005775], [0.001141, 4.138598, 4.14187], [0.001141, 6.188953, 6.192225], [2.067565, 4.128903, 6.192225], [2.067565, 6.188953, 4.132175], [0.001141, 4.138598, 8.24258], [0.001141, 6.188953, 10.312301], [2.067208, 4.132961, 10.312608], [2.067565, 6.188953, 8.252275], [0.001141, 8.237311, 0.005775], [0.001141, 10.290287, 2.090892], [2.067208, 8.244945, 2.071842], [2.086258, 10.290287, 0.005775], [0.001141, 8.239308, 4.14187], [0.001141, 10.309029, 6.192225], [2.067565, 8.249003, 6.192225], [2.067208, 10.309336, 4.136233], [0.001141, 8.239308, 8.24258], [0.001141, 10.290287, 10.293559], [2.067208, 8.244945, 10.312608], [2.067208, 10.309336, 8.248217], [4.139233, 0.002503, 0.005775], [4.131599, 2.06857, 2.071842], [6.187591, 0.002503, 2.072149], [6.187591, 2.068877, 0.005775], [4.137236, 0.002503, 4.14187], [4.127541, 2.068927, 6.192225], [6.187591, 0.002503, 6.192225], [6.187591, 2.068927, 4.132175], [4.137236, 0.002503, 8.24258], [4.131599, 2.06857, 10.312608], [6.187591, 0.002503, 10.312301], [6.187591, 2.068927, 8.252275], [4.137236, 4.138598, 0.005775], [4.127541, 6.188953, 2.072199], [6.187591, 4.128903, 2.072199], [6.187591, 6.188953, 0.005775], [4.126776, 4.128137, 4.131409], [4.127921, 6.188953, 6.192225], [6.187591, 4.129283, 6.192225], [6.187591, 6.188953, 4.132555], [4.126776, 4.128137, 8.253041], [4.127541, 6.188953, 10.312251], [6.187591, 4.128903, 10.312251], [6.187591, 6.188953, 8.251895], [4.137236, 8.239308, 0.005775], [4.131599, 10.309336, 2.071842], [6.187591, 8.249003, 2.072199], [6.187591, 10.309029, 0.005775], [4.126776, 8.249769, 4.131409], [4.127541, 10.308979, 6.192225], [6.187591, 8.248623, 6.192225], [6.187591, 10.308979, 4.132175], [4.126776, 8.249769, 8.253041], [4.131599, 10.309336, 10.312608], [6.187591, 8.249003, 10.312251], [6.187591, 10.308979, 8.252275], [8.235949, 0.002503, 0.005775], [8.243583, 2.06857, 2.071842], [10.288925, 0.002503, 2.090892], [10.288925, 2.08762, 0.005775], [8.237946, 0.002503, 4.14187], [8.247641, 2.068927, 6.192225], [10.307667, 0.002503, 6.192225], [10.307974, 2.06857, 4.136233], [8.237946, 0.002503, 8.24258], [8.243583, 2.06857, 10.312608], [10.288925, 0.002503, 10.293559], [10.307974, 2.06857, 8.248217], [8.237946, 4.138598, 0.005775], [8.247641, 6.188953, 2.072199], [10.307974, 4.132961, 2.071842], [10.307667, 6.188953, 0.005775], [8.248407, 4.128137, 4.131409], [8.247261, 6.188953, 6.192225], [10.307617, 4.128903, 6.192225], [10.307617, 6.188953, 4.132175], [8.248407, 4.128137, 8.253041], [8.247641, 6.188953, 10.312251], [10.307974, 4.132961, 10.312608], [10.307617, 6.188953, 8.252275], [8.237946, 8.239308, 0.005775], [8.243583, 10.309336, 2.071842], [10.307974, 8.244945, 2.071842], [10.288925, 10.290287, 0.005775], [8.248407, 8.249769, 4.131409], [8.247641, 10.308979, 6.192225], [10.307617, 8.249003, 6.192225], [10.307974, 10.309336, 4.136233], [8.248407, 8.249769, 8.253041], [8.243583, 10.309336, 10.312608], [10.307974, 8.244945, 10.312608], [10.307974, 10.309336, 8.248217]]}}, {"cell": "clean Σ9(221) tilt boundary", "k_mesh": [4, 4, 2], "energy_eV": -1263693.6479817806, "stress_GPa": [[1.8215, -0.0, -0.0], [-0.0, 0.8446, -0.0224], [-0.0, -0.0224, 0.1522]], "total_site_moment_bohr_magnetons": 0.0, "start_made_by": "relaxation in the learned potential PET-OMat", "start_angstrom": {"symbols": ["Au", "Au", "Au", "Au", "Au", "Au", "Au", "Au", "Au", "Au", "Au", "Au", "Au", "Au", "Au", "Au", "Au", "Au", "Au", "Au", "Au", "Au", "Au", "Au", "Au", "Au", "Au", "Au", "Au", "Au", "Au", "Au", "Au", "Au", "Au", "Au", "Au", "Au", "Au", "Au", "Au", "Au", "Au", "Au", "Au", "Au", "Au", "Au", "Au", "Au", "Au", "Au", "Au", "Au", "Au", "Au", "Au", "Au", "Au", "Au", "Au", "Au", "Au", "Au", "Au", "Au", "Au", "Au", "Au", "Au", "Au", "Au", "Au", "Au", "Au", "Au", "Au", "Au", "Au", "Au", "Au", "Au", "Au", "Au", "Au", "Au", "Au", "Au", "Au", "Au", "Au", "Au", "Au", "Au", "Au", "Au"], "cell": [[8.748961, -0.0, -0.0], [-0.0, 8.748961, -0.0], [-0.0, 0.874896, 22.723757]], "positions": [[0.733412, 8.960013, 17.651786], [2.191572, 2.654693, 18.190773], [0.733412, 5.008933, 18.8799], [2.191572, 7.443583, 19.701152], [0.733412, 1.157521, 20.371398], [2.191572, 3.588873, 20.951993], [0.733412, 5.997183, 21.730097], [2.191572, 8.419217, 22.417087], [0.733412, 1.274692, 0.333305], [2.191572, 3.696726, 1.020296], [0.733412, 6.105035, 1.798399], [2.191572, 8.536388, 2.378995], [0.733412, 2.250326, 3.049241], [2.191572, 4.684976, 3.870492], [0.733412, 7.039216, 4.559619], [2.191572, 0.733896, 5.098607], [2.191572, 6.579051, 16.989356], [0.733412, 2.227644, 15.759791], [2.191572, 4.598527, 15.063931], [0.733412, 7.06246, 14.569688], [2.191572, 0.665099, 13.858661], [0.733412, 3.07793, 13.030464], [2.191572, 5.591557, 12.386317], [0.733412, 8.031318, 11.790418], [2.191572, 1.662591, 10.959975], [0.733412, 4.102352, 10.364076], [2.191572, 6.615979, 9.719929], [0.733412, 9.02881, 8.891731], [2.191572, 2.631449, 8.180705], [0.733412, 5.095382, 7.686462], [2.191572, 7.466265, 6.990602], [0.733412, 3.114858, 5.761037], [3.649732, 8.960013, 17.651786], [5.107893, 2.654693, 18.190773], [3.649732, 5.008933, 18.8799], [5.107893, 7.443583, 19.701152], [3.649732, 1.157521, 20.371398], [5.107893, 3.588873, 20.951993], [3.649732, 5.997183, 21.730097], [5.107893, 8.419217, 22.417087], [3.649732, 1.274692, 0.333305], [5.107893, 3.696726, 1.020296], [3.649732, 6.105035, 1.798399], [5.107893, 8.536388, 2.378995], [3.649732, 2.250326, 3.049241], [5.107893, 4.684976, 3.870492], [3.649732, 7.039216, 4.559619], [5.107893, 0.733896, 5.098607], [5.107893, 6.579051, 16.989356], [3.649732, 2.227644, 15.759791], [5.107893, 4.598527, 15.063931], [3.649732, 7.06246, 14.569688], [5.107893, 0.665099, 13.858661], [3.649732, 3.07793, 13.030464], [5.107893, 5.591557, 12.386317], [3.649732, 8.031318, 11.790418], [5.107893, 1.662591, 10.959975], [3.649732, 4.102352, 10.364076], [5.107893, 6.615979, 9.719929], [3.649732, 9.02881, 8.891731], [5.107893, 2.631449, 8.180705], [3.649732, 5.095382, 7.686462], [5.107893, 7.466265, 6.990602], [3.649732, 3.114858, 5.761037], [6.566053, 8.960013, 17.651786], [8.024213, 2.654693, 18.190773], [6.566053, 5.008933, 18.8799], [8.024213, 7.443583, 19.701152], [6.566053, 1.157521, 20.371398], [8.024213, 3.588873, 20.951993], [6.566053, 5.997183, 21.730097], [8.024213, 8.419217, 22.417087], [6.566053, 1.274692, 0.333305], [8.024213, 3.696726, 1.020296], [6.566053, 6.105035, 1.798399], [8.024213, 8.536388, 2.378995], [6.566053, 2.250326, 3.049241], [8.024213, 4.684976, 3.870492], [6.566053, 7.039216, 4.559619], [8.024213, 0.733896, 5.098607], [8.024213, 6.579051, 16.989356], [6.566053, 2.227644, 15.759791], [8.024213, 4.598527, 15.063931], [6.566053, 7.06246, 14.569688], [8.024213, 0.665099, 13.858661], [6.566053, 3.07793, 13.030464], [8.024213, 5.591557, 12.386317], [6.566053, 8.031318, 11.790418], [8.024213, 1.662591, 10.959975], [6.566053, 4.102352, 10.364076], [8.024213, 6.615979, 9.719929], [6.566053, 9.02881, 8.891731], [8.024213, 2.631449, 8.180705], [6.566053, 5.095382, 7.686462], [8.024213, 7.466265, 6.990602], [6.566053, 3.114858, 5.761037]]}, "relaxed_by_dft_angstrom": {"symbols": ["Au", "Au", "Au", "Au", "Au", "Au", "Au", "Au", "Au", "Au", "Au", "Au", "Au", "Au", "Au", "Au", "Au", "Au", "Au", "Au", "Au", "Au", "Au", "Au", "Au", "Au", "Au", "Au", "Au", "Au", "Au", "Au", "Au", "Au", "Au", "Au", "Au", "Au", "Au", "Au", "Au", "Au", "Au", "Au", "Au", "Au", "Au", "Au", "Au", "Au", "Au", "Au", "Au", "Au", "Au", "Au", "Au", "Au", "Au", "Au", "Au", "Au", "Au", "Au", "Au", "Au", "Au", "Au", "Au", "Au", "Au", "Au", "Au", "Au", "Au", "Au", "Au", "Au", "Au", "Au", "Au", "Au", "Au", "Au", "Au", "Au", "Au", "Au", "Au", "Au", "Au", "Au", "Au", "Au", "Au", "Au"], "cell": [[8.748961, 0.0, 0.0], [0.0, 8.748961, 0.0], [0.0, 0.874896, 22.723757]], "positions": [[0.733412, 8.955521, 17.629233], [2.191572, 2.656861, 18.177018], [0.733412, 5.007063, 18.882518], [2.191572, 7.455437, 19.694462], [0.733412, 1.166417, 20.348328], [2.191572, 3.591299, 20.96301], [0.733412, 6.002419, 21.722182], [2.191572, 8.431066, 22.413244], [0.733412, 1.262843, 0.337149], [2.191572, 3.69149, 1.02821], [0.733412, 6.10261, 1.787383], [2.191572, 8.527492, 2.402065], [0.733412, 2.238472, 3.055931], [2.191572, 4.686846, 3.867875], [0.733412, 7.037048, 4.573375], [2.191572, 0.738388, 5.12116], [2.191572, 6.568374, 16.993431], [0.733412, 2.22723, 15.748321], [2.191572, 4.59751, 15.075037], [0.733412, 7.068918, 14.577137], [2.191572, 0.666951, 13.856788], [0.733412, 3.088457, 13.025806], [2.191572, 5.590352, 12.39871], [0.733412, 8.030089, 11.785881], [2.191572, 1.66382, 10.964511], [0.733412, 4.103557, 10.351683], [2.191572, 6.605452, 9.724587], [0.733412, 9.026958, 8.893605], [2.191572, 2.624991, 8.173255], [0.733412, 5.096399, 7.675355], [2.191572, 7.466679, 7.002071], [0.733412, 3.125535, 5.756962], [3.649732, 8.955521, 17.629233], [5.107893, 2.656861, 18.177018], [3.649732, 5.007063, 18.882518], [5.107893, 7.455437, 19.694462], [3.649732, 1.166417, 20.348328], [5.107893, 3.591299, 20.96301], [3.649732, 6.002419, 21.722182], [5.107893, 8.431066, 22.413244], [3.649732, 1.262843, 0.337149], [5.107893, 3.69149, 1.02821], [3.649732, 6.10261, 1.787383], [5.107893, 8.527492, 2.402065], [3.649732, 2.238472, 3.055931], [5.107893, 4.686846, 3.867875], [3.649732, 7.037048, 4.573375], [5.107893, 0.738388, 5.12116], [5.107893, 6.568374, 16.993431], [3.649732, 2.22723, 15.748321], [5.107893, 4.59751, 15.075037], [3.649732, 7.068918, 14.577137], [5.107893, 0.666951, 13.856788], [3.649732, 3.088457, 13.025806], [5.107893, 5.590352, 12.39871], [3.649732, 8.030089, 11.785881], [5.107893, 1.66382, 10.964511], [3.649732, 4.103557, 10.351683], [5.107893, 6.605452, 9.724587], [3.649732, 9.026958, 8.893605], [5.107893, 2.624991, 8.173255], [3.649732, 5.096399, 7.675355], [5.107893, 7.466679, 7.002071], [3.649732, 3.125535, 5.756962], [6.566053, 8.955521, 17.629233], [8.024213, 2.656861, 18.177018], [6.566053, 5.007063, 18.882518], [8.024213, 7.455437, 19.694462], [6.566053, 1.166417, 20.348328], [8.024213, 3.591299, 20.96301], [6.566053, 6.002419, 21.722182], [8.024213, 8.431066, 22.413244], [6.566053, 1.262843, 0.337149], [8.024213, 3.69149, 1.02821], [6.566053, 6.10261, 1.787383], [8.024213, 8.527492, 2.402065], [6.566053, 2.238472, 3.055931], [8.024213, 4.686846, 3.867875], [6.566053, 7.037048, 4.573375], [8.024213, 0.738388, 5.12116], [8.024213, 6.568374, 16.993431], [6.566053, 2.22723, 15.748321], [8.024213, 4.59751, 15.075037], [6.566053, 7.068918, 14.577137], [8.024213, 0.666951, 13.856788], [6.566053, 3.088457, 13.025806], [8.024213, 5.590352, 12.39871], [6.566053, 8.030089, 11.785881], [8.024213, 1.66382, 10.964511], [6.566053, 4.103557, 10.351683], [8.024213, 6.605452, 9.724587], [6.566053, 9.026958, 8.893605], [8.024213, 2.624991, 8.173255], [6.566053, 5.096399, 7.675355], [8.024213, 7.466679, 7.002071], [6.566053, 3.125535, 5.756962]]}}, {"cell": "Σ9(221) tilt boundary with one Sn", "site": "in place of one Au, 0.0 Å from site 1, with like sites only 2.92 Å apart, 10 neighbours at 2.76–2.93 Å and the next at 4.02", "energy_from_the_grain_eV": -0.232, "k_mesh": [4, 4, 2], "energy_eV": -1256568.8824457552, "stress_GPa": [[1.5224, -0.0, -0.0], [-0.0, 0.5018, -0.0422], [-0.0, -0.0422, -0.2405]], "total_site_moment_bohr_magnetons": 0.0, "start_made_by": "relaxation in the learned potential PET-OMat", "start_angstrom": {"symbols": ["Au", "Au", "Au", "Au", "Au", "Au", "Au", "Au", "Au", "Au", "Au", "Au", "Au", "Au", "Au", "Au", "Sn", "Au", "Au", "Au", "Au", "Au", "Au", "Au", "Au", "Au", "Au", "Au", "Au", "Au", "Au", "Au", "Au", "Au", "Au", "Au", "Au", "Au", "Au", "Au", "Au", "Au", "Au", "Au", "Au", "Au", "Au", "Au", "Au", "Au", "Au", "Au", "Au", "Au", "Au", "Au", "Au", "Au", "Au", "Au", "Au", "Au", "Au", "Au", "Au", "Au", "Au", "Au", "Au", "Au", "Au", "Au", "Au", "Au", "Au", "Au", "Au", "Au", "Au", "Au", "Au", "Au", "Au", "Au", "Au", "Au", "Au", "Au", "Au", "Au", "Au", "Au", "Au", "Au", "Au", "Au"], "cell": [[8.748961, 0.0, 0.0], [0.0, 8.748961, 0.0], [0.0, 0.874896, 22.723757]], "positions": [[0.728926, 8.947689, 17.617462], [2.192516, 2.630135, 18.198035], [0.736603, 4.993987, 18.904701], [2.192516, 7.483264, 19.754141], [0.7297, 1.174697, 20.359007], [2.192516, 3.589412, 20.993469], [0.73269, 6.003493, 21.74307], [2.192516, 8.450487, 22.455154], [0.731761, 1.266223, 0.355077], [2.192516, 3.695196, 1.046465], [0.733285, 6.10764, 1.797379], [2.192516, 8.539698, 2.431929], [0.732931, 2.246587, 3.06895], [2.192516, 4.699712, 3.875531], [0.733665, 7.049841, 4.57887], [2.192516, 0.754198, 5.141298], [2.192516, 6.564421, 16.997044], [0.740178, 2.233833, 15.75111], [2.192516, 4.603516, 15.048656], [0.715582, 7.071356, 14.541519], [2.192516, 0.676873, 13.841165], [0.731109, 3.090483, 13.02053], [2.192516, 5.598817, 12.376034], [0.73189, 8.041679, 11.768369], [2.192516, 1.674489, 10.958858], [0.733391, 4.106724, 10.348187], [2.192516, 6.613078, 9.717543], [0.734125, 9.035798, 8.888352], [2.192516, 2.630523, 8.169242], [0.733766, 5.104755, 7.678869], [2.192516, 7.470833, 7.003138], [0.733137, 3.141856, 5.759917], [3.656107, 8.947689, 17.617462], [5.110811, 2.660081, 18.178737], [3.64843, 4.993987, 18.904701], [5.110675, 7.456313, 19.710097], [3.655333, 1.174697, 20.359007], [5.114748, 3.58394, 20.979388], [3.652343, 6.003493, 21.74307], [5.108385, 8.433765, 22.425229], [3.653271, 1.266223, 0.355077], [5.109907, 3.692282, 1.039676], [3.651748, 6.10764, 1.797379], [5.108208, 8.531557, 2.418091], [3.652102, 2.246587, 3.06895], [5.109218, 4.69942, 3.874264], [3.651367, 7.049841, 4.57887], [5.109846, 0.752169, 5.134347], [5.12575, 6.56272, 16.994778], [3.644855, 2.233833, 15.75111], [5.119075, 4.587773, 15.074073], [3.66945, 7.071356, 14.541519], [5.107537, 0.673559, 13.854252], [3.653924, 3.090483, 13.02053], [5.110808, 5.585657, 12.394422], [3.653142, 8.041679, 11.768369], [5.110532, 1.667054, 10.958097], [3.651641, 4.106724, 10.348187], [5.109977, 6.61133, 9.725104], [3.650908, 9.035798, 8.888352], [5.109187, 2.6319, 8.172437], [3.651267, 5.104755, 7.678869], [5.109383, 7.47185, 7.003718], [3.651896, 3.141856, 5.759917], [6.566997, 8.961771, 17.643676], [8.023182, 2.660081, 18.178737], [6.566997, 5.00632, 18.896638], [8.023318, 7.456313, 19.710097], [6.566997, 1.163126, 20.359217], [8.019246, 3.58394, 20.979388], [6.566997, 5.999163, 21.733229], [8.025609, 8.433765, 22.425229], [6.566997, 1.256507, 0.356658], [8.024086, 3.692282, 1.039676], [6.566997, 6.106657, 1.792343], [8.025786, 8.531557, 2.418091], [6.566997, 2.246627, 3.066444], [8.024776, 4.69942, 3.874264], [6.566997, 7.050119, 4.576494], [8.024147, 0.752169, 5.134347], [8.008244, 6.56272, 16.994778], [6.566997, 2.215407, 15.752512], [8.014919, 4.587773, 15.074073], [6.566997, 7.070719, 14.571473], [8.026456, 0.673559, 13.854252], [6.566997, 3.07802, 13.023934], [8.023185, 5.585657, 12.394422], [6.566997, 8.03178, 11.786599], [8.023461, 1.667054, 10.958097], [6.566997, 4.105771, 10.352873], [8.024016, 6.61133, 9.725104], [6.566997, 9.032679, 8.889279], [8.024807, 2.6319, 8.172437], [6.566997, 5.104648, 7.681898], [8.02461, 7.47185, 7.003718], [6.566997, 3.141697, 5.760506]]}, "relaxed_by_dft_angstrom": {"symbols": ["Au", "Au", "Au", "Au", "Au", "Au", "Au", "Au", "Au", "Au", "Au", "Au", "Au", "Au", "Au", "Au", "Sn", "Au", "Au", "Au", "Au", "Au", "Au", "Au", "Au", "Au", "Au", "Au", "Au", "Au", "Au", "Au", "Au", "Au", "Au", "Au", "Au", "Au", "Au", "Au", "Au", "Au", "Au", "Au", "Au", "Au", "Au", "Au", "Au", "Au", "Au", "Au", "Au", "Au", "Au", "Au", "Au", "Au", "Au", "Au", "Au", "Au", "Au", "Au", "Au", "Au", "Au", "Au", "Au", "Au", "Au", "Au", "Au", "Au", "Au", "Au", "Au", "Au", "Au", "Au", "Au", "Au", "Au", "Au", "Au", "Au", "Au", "Au", "Au", "Au", "Au", "Au", "Au", "Au", "Au", "Au"], "cell": [[8.748961, 0.0, 0.0], [0.0, 8.748961, 0.0], [0.0, 0.874896, 22.723757]], "positions": [[0.728926, 8.947689, 17.617462], [2.192516, 2.630135, 18.198035], [0.736603, 4.993987, 18.904701], [2.192516, 7.483264, 19.754141], [0.7297, 1.174697, 20.359007], [2.192516, 3.589412, 20.993469], [0.73269, 6.003493, 21.74307], [2.192516, 8.450487, 22.455154], [0.731761, 1.266223, 0.355077], [2.192516, 3.695196, 1.046465], [0.733285, 6.10764, 1.797379], [2.192516, 8.539698, 2.431929], [0.732931, 2.246587, 3.06895], [2.192516, 4.699712, 3.875531], [0.733665, 7.049841, 4.57887], [2.192516, 0.754198, 5.141298], [2.192516, 6.564421, 16.997044], [0.740178, 2.233833, 15.75111], [2.192516, 4.603516, 15.048656], [0.715582, 7.071356, 14.541519], [2.192516, 0.676873, 13.841165], [0.731109, 3.090483, 13.02053], [2.192516, 5.598817, 12.376034], [0.73189, 8.041679, 11.768369], [2.192516, 1.674489, 10.958858], [0.733391, 4.106724, 10.348187], [2.192516, 6.613078, 9.717543], [0.734125, 9.035798, 8.888352], [2.192516, 2.630523, 8.169242], [0.733766, 5.104755, 7.678869], [2.192516, 7.470833, 7.003138], [0.733137, 3.141856, 5.759917], [3.656107, 8.947689, 17.617462], [5.110811, 2.660081, 18.178737], [3.64843, 4.993987, 18.904701], [5.110675, 7.456313, 19.710097], [3.655333, 1.174697, 20.359007], [5.114748, 3.58394, 20.979388], [3.652343, 6.003493, 21.74307], [5.108385, 8.433765, 22.425229], [3.653271, 1.266223, 0.355077], [5.109907, 3.692282, 1.039676], [3.651748, 6.10764, 1.797379], [5.108208, 8.531557, 2.418091], [3.652102, 2.246587, 3.06895], [5.109218, 4.69942, 3.874264], [3.651367, 7.049841, 4.57887], [5.109846, 0.752169, 5.134347], [5.12575, 6.56272, 16.994778], [3.644855, 2.233833, 15.75111], [5.119075, 4.587773, 15.074073], [3.66945, 7.071356, 14.541519], [5.107537, 0.673559, 13.854252], [3.653924, 3.090483, 13.02053], [5.110808, 5.585657, 12.394422], [3.653142, 8.041679, 11.768369], [5.110532, 1.667054, 10.958097], [3.651641, 4.106724, 10.348187], [5.109977, 6.61133, 9.725104], [3.650908, 9.035798, 8.888352], [5.109187, 2.6319, 8.172437], [3.651267, 5.104755, 7.678869], [5.109383, 7.47185, 7.003718], [3.651896, 3.141856, 5.759917], [6.566997, 8.961771, 17.643676], [8.023182, 2.660081, 18.178737], [6.566997, 5.00632, 18.896638], [8.023318, 7.456313, 19.710097], [6.566997, 1.163126, 20.359217], [8.019246, 3.58394, 20.979388], [6.566997, 5.999163, 21.733229], [8.025609, 8.433765, 22.425229], [6.566997, 1.256507, 0.356658], [8.024086, 3.692282, 1.039676], [6.566997, 6.106657, 1.792343], [8.025786, 8.531557, 2.418091], [6.566997, 2.246627, 3.066444], [8.024776, 4.69942, 3.874264], [6.566997, 7.050119, 4.576494], [8.024147, 0.752169, 5.134347], [8.008244, 6.56272, 16.994778], [6.566997, 2.215407, 15.752512], [8.014919, 4.587773, 15.074073], [6.566997, 7.070719, 14.571473], [8.026456, 0.673559, 13.854252], [6.566997, 3.07802, 13.023934], [8.023185, 5.585657, 12.394422], [6.566997, 8.03178, 11.786599], [8.023461, 1.667054, 10.958097], [6.566997, 4.105771, 10.352873], [8.024016, 6.61133, 9.725104], [6.566997, 9.032679, 8.889279], [8.024807, 2.6319, 8.172437], [6.566997, 5.104648, 7.681898], [8.02461, 7.47185, 7.003718], [6.566997, 3.141697, 5.760506]]}}, {"cell": "Σ9(221) tilt boundary with one Sn", "site": "in place of one Au, 0.1 Å from site 3, with like sites only 2.92 Å apart, 10 neighbours at 2.73–3.03 Å and the next at 3.54", "energy_from_the_grain_eV": -0.225, "k_mesh": [4, 4, 2], "energy_eV": -1256568.8760426212, "stress_GPa": [[1.4985, -0.0, -0.0], [-0.0, 0.4521, -0.0154], [-0.0, -0.0154, -0.2247]], "total_site_moment_bohr_magnetons": 0.0, "start_made_by": "relaxation in the learned potential PET-OMat", "start_angstrom": {"symbols": ["Au", "Au", "Au", "Au", "Au", "Au", "Au", "Au", "Au", "Au", "Au", "Au", "Au", "Au", "Au", "Au", "Au", "Au", "Au", "Au", "Au", "Au", "Au", "Au", "Au", "Au", "Au", "Au", "Au", "Au", "Au", "Au", "Au", "Au", "Au", "Au", "Au", "Au", "Au", "Au", "Au", "Au", "Au", "Au", "Au", "Au", "Au", "Au", "Au", "Au", "Au", "Au", "Au", "Au", "Au", "Au", "Au", "Au", "Au", "Au", "Au", "Au", "Au", "Au", "Au", "Au", "Au", "Au", "Au", "Au", "Au", "Au", "Au", "Au", "Au", "Au", "Au", "Au", "Au", "Au", "Au", "Au", "Sn", "Au", "Au", "Au", "Au", "Au", "Au", "Au", "Au", "Au", "Au", "Au", "Au", "Au"], "cell": [[8.748961, 0.0, 0.0], [0.0, 8.748961, 0.0], [0.0, 0.874896, 22.723757]], "positions": [[0.738222, 8.944175, 17.664696], [2.19471, 2.655496, 18.187056], [0.734764, 5.002589, 18.888946], [2.195547, 7.45079, 19.710949], [0.734674, 1.166371, 20.367257], [2.192572, 3.591358, 20.967504], [0.735218, 5.998682, 21.733034], [2.193277, 8.430344, 22.425688], [0.735023, 1.264177, 0.348043], [2.193278, 3.691536, 1.032889], [0.734914, 6.10536, 1.791295], [2.193068, 8.534577, 2.411604], [0.735546, 2.24626, 3.062347], [2.193076, 4.697528, 3.869589], [0.733966, 7.050603, 4.567393], [2.192291, 0.751373, 5.130789], [2.201727, 6.576544, 17.003833], [0.769489, 2.162752, 15.750733], [2.204622, 4.600266, 15.089941], [0.75286, 7.121216, 14.597496], [2.208203, 0.691079, 13.805853], [0.747585, 3.091759, 13.016397], [2.190086, 5.611928, 12.412659], [0.727954, 8.031296, 11.773026], [2.196126, 1.669577, 10.933604], [0.729779, 4.123992, 10.358413], [2.19143, 6.611585, 9.723235], [0.731249, 9.02915, 8.880448], [2.192053, 2.630836, 8.168458], [0.732474, 5.100709, 7.683967], [2.188977, 7.461318, 6.993961], [0.733497, 3.14232, 5.757199], [3.650676, 8.961558, 17.644664], [5.106643, 2.655496, 18.187056], [3.650676, 5.005369, 18.884509], [5.105806, 7.45079, 19.710949], [3.650676, 1.165407, 20.362868], [5.108781, 3.591358, 20.967504], [3.650676, 5.999132, 21.730452], [5.108076, 8.430344, 22.425688], [3.650676, 1.263874, 0.345798], [5.108075, 3.691536, 1.032889], [3.650676, 6.105917, 1.791448], [5.108285, 8.534577, 2.411604], [3.650676, 2.245676, 3.06217], [5.108277, 4.697528, 3.869589], [3.650676, 7.050256, 4.570857], [5.109062, 0.751373, 5.130789], [5.099626, 6.576544, 17.003833], [3.650676, 2.215192, 15.744574], [5.096731, 4.600266, 15.089941], [3.650676, 7.093476, 14.583665], [5.09315, 0.691079, 13.805853], [3.650676, 3.115218, 13.00973], [5.111267, 5.611928, 12.412659], [3.650676, 8.035399, 11.76456], [5.105227, 1.669577, 10.933604], [3.650676, 4.122645, 10.354778], [5.109923, 6.611585, 9.723235], [3.650676, 9.027609, 8.863899], [5.1093, 2.630836, 8.168458], [3.650676, 5.101314, 7.679478], [5.112376, 7.461318, 6.993961], [3.650676, 3.140191, 5.75642], [6.563131, 8.944175, 17.664696], [8.025157, 2.642784, 18.180788], [6.566589, 5.002589, 18.888946], [8.025157, 7.453176, 19.724188], [6.566679, 1.166371, 20.367257], [8.025157, 3.589366, 20.970108], [6.566135, 5.998682, 21.733034], [8.025157, 8.431604, 22.431579], [6.56633, 1.264177, 0.348043], [8.025157, 3.69093, 1.034389], [6.566439, 6.10536, 1.791295], [8.025157, 8.535181, 2.413902], [6.565807, 2.24626, 3.062347], [8.025157, 4.696655, 3.867938], [6.567387, 7.050603, 4.567393], [8.025157, 0.753497, 5.129437], [8.025157, 6.585811, 17.015805], [6.531864, 2.162752, 15.750733], [8.025157, 4.544436, 15.197272], [6.548493, 7.121216, 14.597496], [8.025157, 0.673325, 13.830502], [6.553768, 3.091759, 13.016397], [8.025157, 5.584851, 12.472343], [6.573399, 8.031296, 11.773026], [8.025157, 1.673914, 10.953283], [6.571574, 4.123992, 10.358413], [8.025157, 6.607234, 9.732925], [6.570104, 9.02915, 8.880448], [8.025157, 2.630147, 8.172951], [6.568879, 5.100709, 7.683967], [8.025157, 7.465453, 6.993738], [6.567856, 3.14232, 5.757199]]}, "relaxed_by_dft_angstrom": {"symbols": ["Au", "Au", "Au", "Au", "Au", "Au", "Au", "Au", "Au", "Au", "Au", "Au", "Au", "Au", "Au", "Au", "Au", "Au", "Au", "Au", "Au", "Au", "Au", "Au", "Au", "Au", "Au", "Au", "Au", "Au", "Au", "Au", "Au", "Au", "Au", "Au", "Au", "Au", "Au", "Au", "Au", "Au", "Au", "Au", "Au", "Au", "Au", "Au", "Au", "Au", "Au", "Au", "Au", "Au", "Au", "Au", "Au", "Au", "Au", "Au", "Au", "Au", "Au", "Au", "Au", "Au", "Au", "Au", "Au", "Au", "Au", "Au", "Au", "Au", "Au", "Au", "Au", "Au", "Au", "Au", "Au", "Au", "Sn", "Au", "Au", "Au", "Au", "Au", "Au", "Au", "Au", "Au", "Au", "Au", "Au", "Au"], "cell": [[8.748961, 0.0, 0.0], [0.0, 8.748961, 0.0], [0.0, 0.874896, 22.723757]], "positions": [[0.738222, 8.944175, 17.664696], [2.19471, 2.655496, 18.187056], [0.734764, 5.002589, 18.888946], [2.195547, 7.45079, 19.710949], [0.734674, 1.166371, 20.367257], [2.192572, 3.591358, 20.967504], [0.735218, 5.998682, 21.733034], [2.193277, 8.430344, 22.425688], [0.735023, 1.264177, 0.348043], [2.193278, 3.691536, 1.032889], [0.734914, 6.10536, 1.791295], [2.193068, 8.534577, 2.411604], [0.735546, 2.24626, 3.062347], [2.193076, 4.697528, 3.869589], [0.733966, 7.050603, 4.567393], [2.192291, 0.751373, 5.130789], [2.201727, 6.576544, 17.003833], [0.769489, 2.162752, 15.750733], [2.204622, 4.600266, 15.089941], [0.75286, 7.121216, 14.597496], [2.208203, 0.691079, 13.805853], [0.747585, 3.091759, 13.016397], [2.190086, 5.611928, 12.412659], [0.727954, 8.031296, 11.773026], [2.196126, 1.669577, 10.933604], [0.729779, 4.123992, 10.358413], [2.19143, 6.611585, 9.723235], [0.731249, 9.02915, 8.880448], [2.192053, 2.630836, 8.168458], [0.732474, 5.100709, 7.683967], [2.188977, 7.461318, 6.993961], [0.733497, 3.14232, 5.757199], [3.650676, 8.961558, 17.644664], [5.106643, 2.655496, 18.187056], [3.650676, 5.005369, 18.884509], [5.105806, 7.45079, 19.710949], [3.650676, 1.165407, 20.362868], [5.108781, 3.591358, 20.967504], [3.650676, 5.999132, 21.730452], [5.108076, 8.430344, 22.425688], [3.650676, 1.263874, 0.345798], [5.108075, 3.691536, 1.032889], [3.650676, 6.105917, 1.791448], [5.108285, 8.534577, 2.411604], [3.650676, 2.245676, 3.06217], [5.108277, 4.697528, 3.869589], [3.650676, 7.050256, 4.570857], [5.109062, 0.751373, 5.130789], [5.099626, 6.576544, 17.003833], [3.650676, 2.215192, 15.744574], [5.096731, 4.600266, 15.089941], [3.650676, 7.093476, 14.583665], [5.09315, 0.691079, 13.805853], [3.650676, 3.115218, 13.00973], [5.111267, 5.611928, 12.412659], [3.650676, 8.035399, 11.76456], [5.105227, 1.669577, 10.933604], [3.650676, 4.122645, 10.354778], [5.109923, 6.611585, 9.723235], [3.650676, 9.027609, 8.863899], [5.1093, 2.630836, 8.168458], [3.650676, 5.101314, 7.679478], [5.112376, 7.461318, 6.993961], [3.650676, 3.140191, 5.75642], [6.563131, 8.944175, 17.664696], [8.025157, 2.642784, 18.180788], [6.566589, 5.002589, 18.888946], [8.025157, 7.453176, 19.724188], [6.566679, 1.166371, 20.367257], [8.025157, 3.589366, 20.970108], [6.566135, 5.998682, 21.733034], [8.025157, 8.431604, 22.431579], [6.56633, 1.264177, 0.348043], [8.025157, 3.69093, 1.034389], [6.566439, 6.10536, 1.791295], [8.025157, 8.535181, 2.413902], [6.565807, 2.24626, 3.062347], [8.025157, 4.696655, 3.867938], [6.567387, 7.050603, 4.567393], [8.025157, 0.753497, 5.129437], [8.025157, 6.585811, 17.015805], [6.531864, 2.162752, 15.750733], [8.025157, 4.544436, 15.197272], [6.548493, 7.121216, 14.597496], [8.025157, 0.673325, 13.830502], [6.553768, 3.091759, 13.016397], [8.025157, 5.584851, 12.472343], [6.573399, 8.031296, 11.773026], [8.025157, 1.673914, 10.953283], [6.571574, 4.123992, 10.358413], [8.025157, 6.607234, 9.732925], [6.570104, 9.02915, 8.880448], [8.025157, 2.630147, 8.172951], [6.568879, 5.100709, 7.683967], [8.025157, 7.465453, 6.993738], [6.567856, 3.14232, 5.757199]]}}, {"cell": "Σ9(221) tilt boundary with one Sn", "site": "in place of one Au, 0.1 Å from site 6, with like sites only 2.92 Å apart, 11 neighbours at 2.84–3.05 Å and the next at 4.03", "energy_from_the_grain_eV": -0.138, "k_mesh": [4, 4, 2], "energy_eV": -1256568.7904603658, "stress_GPa": [[1.3923, -0.0, -0.0], [-0.0, 0.3473, -0.0195], [-0.0, -0.0195, -0.155]], "total_site_moment_bohr_magnetons": 0.0, "start_made_by": "relaxation in the learned potential PET-OMat", "start_angstrom": {"symbols": ["Au", "Au", "Au", "Au", "Au", "Au", "Au", "Au", "Au", "Au", "Au", "Au", "Au", "Au", "Au", "Au", "Au", "Au", "Au", "Au", "Au", "Au", "Au", "Au", "Au", "Au", "Au", "Au", "Au", "Au", "Au", "Au", "Au", "Au", "Au", "Au", "Au", "Au", "Au", "Au", "Au", "Au", "Au", "Au", "Au", "Au", "Au", "Au", "Au", "Au", "Au", "Au", "Au", "Au", "Au", "Au", "Au", "Au", "Au", "Au", "Au", "Au", "Au", "Au", "Au", "Au", "Sn", "Au", "Au", "Au", "Au", "Au", "Au", "Au", "Au", "Au", "Au", "Au", "Au", "Au", "Au", "Au", "Au", "Au", "Au", "Au", "Au", "Au", "Au", "Au", "Au", "Au", "Au", "Au", "Au", "Au"], "cell": [[8.748961, 0.0, 0.0], [0.0, 8.748961, 0.0], [0.0, 0.874896, 22.723757]], "positions": [[0.752556, 8.963762, 17.628554], [2.192516, 2.666687, 18.174804], [0.744494, 5.020557, 18.877153], [2.192516, 7.465498, 19.698159], [0.746456, 1.18806, 20.366195], [2.192516, 3.610932, 20.977636], [0.736157, 6.012522, 21.734669], [2.192516, 8.435643, 22.424473], [0.742512, 1.249051, 0.373534], [2.192516, 3.684888, 1.039598], [0.734435, 6.097554, 1.793665], [2.192516, 8.512075, 2.434977], [0.734536, 2.238461, 3.072655], [2.192516, 4.690964, 3.875608], [0.732889, 7.039224, 4.583761], [2.192516, 0.744866, 5.141244], [2.192516, 6.569778, 16.977808], [0.735096, 2.22513, 15.739579], [2.192516, 4.5935, 15.073017], [0.743918, 7.067402, 14.547745], [2.192516, 0.674707, 13.843971], [0.731144, 3.092685, 13.026067], [2.192516, 5.587035, 12.391795], [0.733731, 8.033633, 11.774748], [2.192516, 1.667745, 10.964304], [0.732974, 4.102088, 10.352548], [2.192516, 6.604738, 9.72462], [0.734147, 9.029115, 8.895032], [2.192516, 2.624471, 8.175386], [0.734221, 5.097624, 7.681927], [2.192516, 7.465125, 7.00791], [0.733959, 3.133714, 5.763581], [3.632477, 8.963762, 17.628554], [5.09076, 2.645655, 18.178271], [3.640538, 5.020557, 18.877153], [5.089449, 7.503148, 19.704857], [3.638577, 1.18806, 20.366195], [5.0906, 3.581888, 21.004385], [3.648876, 6.012522, 21.734669], [5.110754, 8.433049, 22.433273], [3.64252, 1.249051, 0.373534], [5.109961, 3.692722, 1.043191], [3.650597, 6.097554, 1.793665], [5.109885, 8.521686, 2.425429], [3.650497, 2.238461, 3.072655], [5.109104, 4.691848, 3.876537], [3.652143, 7.039224, 4.583761], [5.108954, 0.743964, 5.13804], [5.097864, 6.625322, 16.965871], [3.649937, 2.22513, 15.739579], [5.10631, 4.605974, 15.087396], [3.641115, 7.067402, 14.547745], [5.108916, 0.667003, 13.852011], [3.653889, 3.092685, 13.026067], [5.108366, 5.58785, 12.398953], [3.651301, 8.033633, 11.774748], [5.110275, 1.666594, 10.966343], [3.652058, 4.102088, 10.352548], [5.109143, 6.604568, 9.726889], [3.650885, 9.029115, 8.895032], [5.109109, 2.624294, 8.17575], [3.650812, 5.097624, 7.681927], [5.109432, 7.466228, 7.009227], [3.651074, 3.133714, 5.763581], [6.566997, 8.982628, 17.636611], [8.043234, 2.645655, 18.178271], [6.566997, 5.00376, 18.834982], [8.044545, 7.503148, 19.704857], [6.566997, 1.179176, 20.373638], [8.043394, 3.581888, 21.004385], [6.566997, 5.996854, 21.697859], [8.023239, 8.433049, 22.433273], [6.566997, 1.258231, 0.368485], [8.024033, 3.692722, 1.043191], [6.566997, 6.096948, 1.789413], [8.024108, 8.521686, 2.425429], [6.566997, 2.239758, 3.072149], [8.024889, 4.691848, 3.876537], [6.566997, 7.040541, 4.582191], [8.02504, 0.743964, 5.13804], [8.036129, 6.625322, 16.965871], [6.566997, 2.228124, 15.740644], [8.027683, 4.605974, 15.087396], [6.566997, 7.065972, 14.555083], [8.025078, 0.667003, 13.852011], [6.566997, 3.09492, 13.032955], [8.025627, 5.58785, 12.398953], [6.566997, 8.030959, 11.781412], [8.023719, 1.666594, 10.966343], [6.566997, 4.102244, 10.35636], [8.024851, 6.604568, 9.726889], [6.566997, 9.027748, 8.897453], [8.024884, 2.624294, 8.17575], [6.566997, 5.096913, 7.683993], [8.024561, 7.466228, 7.009227], [6.566997, 3.133512, 5.76342]]}, "relaxed_by_dft_angstrom": {"symbols": ["Au", "Au", "Au", "Au", "Au", "Au", "Au", "Au", "Au", "Au", "Au", "Au", "Au", "Au", "Au", "Au", "Au", "Au", "Au", "Au", "Au", "Au", "Au", "Au", "Au", "Au", "Au", "Au", "Au", "Au", "Au", "Au", "Au", "Au", "Au", "Au", "Au", "Au", "Au", "Au", "Au", "Au", "Au", "Au", "Au", "Au", "Au", "Au", "Au", "Au", "Au", "Au", "Au", "Au", "Au", "Au", "Au", "Au", "Au", "Au", "Au", "Au", "Au", "Au", "Au", "Au", "Sn", "Au", "Au", "Au", "Au", "Au", "Au", "Au", "Au", "Au", "Au", "Au", "Au", "Au", "Au", "Au", "Au", "Au", "Au", "Au", "Au", "Au", "Au", "Au", "Au", "Au", "Au", "Au", "Au", "Au"], "cell": [[8.748961, 0.0, 0.0], [0.0, 8.748961, 0.0], [0.0, 0.874896, 22.723757]], "positions": [[0.747236, 8.974323, 17.645312], [2.192516, 2.666943, 18.188314], [0.745203, 5.022034, 18.889922], [2.192516, 7.458952, 19.707847], [0.743295, 1.172227, 20.384199], [2.192516, 3.600969, 20.981519], [0.734658, 6.005088, 21.738036], [2.192516, 8.424751, 22.433448], [0.739379, 1.260079, 0.366289], [2.192516, 3.694404, 1.037894], [0.734435, 6.103315, 1.801298], [2.192516, 8.524524, 2.421219], [0.7331, 2.24496, 3.066125], [2.192516, 4.687879, 3.877048], [0.733587, 7.039018, 4.580465], [2.192516, 0.739211, 5.128009], [2.192516, 6.584863, 16.98458], [0.734178, 2.233596, 15.748166], [2.192516, 4.602401, 15.07398], [0.742576, 7.071039, 14.550117], [2.192516, 0.677296, 13.853231], [0.733576, 3.092009, 13.027166], [2.192516, 5.590102, 12.388845], [0.73391, 8.03657, 11.778804], [2.192516, 1.666708, 10.965365], [0.734543, 4.100132, 10.348861], [2.192516, 6.603084, 9.721231], [0.734091, 9.024577, 8.898537], [2.192516, 2.620746, 8.17371], [0.733996, 5.095045, 7.676338], [2.192516, 7.467435, 7.004469], [0.734467, 3.123471, 5.761045], [3.637796, 8.974323, 17.645312], [5.087045, 2.6484, 18.190142], [3.639829, 5.022034, 18.889922], [5.095353, 7.490584, 19.706827], [3.641737, 1.172227, 20.384199], [5.098427, 3.579487, 20.994221], [3.650375, 6.005088, 21.738036], [5.112531, 8.420458, 22.438375], [3.645653, 1.260079, 0.366289], [5.113076, 3.702269, 1.038409], [3.650597, 6.103315, 1.801298], [5.108462, 8.530535, 2.415803], [3.651932, 2.24496, 3.066125], [5.109861, 4.692775, 3.879251], [3.651445, 7.039018, 4.580465], [5.109668, 0.740132, 5.130399], [5.088152, 6.620682, 16.969986], [3.650855, 2.233596, 15.748166], [5.106699, 4.611631, 15.067159], [3.642456, 7.071039, 14.550117], [5.10911, 0.671093, 13.859794], [3.651457, 3.092009, 13.027166], [5.108468, 5.591339, 12.387341], [3.651122, 8.03657, 11.778804], [5.108912, 1.667285, 10.966486], [3.650489, 4.100132, 10.348861], [5.108337, 6.603292, 9.72246], [3.650941, 9.024577, 8.898537], [5.108935, 2.61967, 8.172275], [3.651037, 5.095045, 7.676338], [5.109607, 7.466212, 7.005747], [3.650565, 3.123471, 5.761045], [6.566997, 8.980165, 17.648266], [8.046948, 2.6484, 18.190142], [6.566997, 4.996249, 18.80138], [8.03864, 7.490584, 19.706827], [6.566997, 1.166552, 20.386839], [8.035566, 3.579487, 20.994221], [6.566997, 5.987682, 21.684597], [8.021462, 8.420458, 22.438375], [6.566997, 1.264183, 0.364585], [8.020917, 3.702269, 1.038409], [6.566997, 6.102207, 1.793562], [8.025532, 8.530535, 2.415803], [6.566997, 2.247386, 3.065287], [8.024133, 4.692775, 3.879251], [6.566997, 7.0439, 4.576721], [8.024325, 0.740132, 5.130399], [8.045842, 6.620682, 16.969986], [6.566997, 2.237889, 15.751945], [8.027294, 4.611631, 15.067159], [6.566997, 7.069903, 14.558775], [8.024884, 0.671093, 13.859794], [6.566997, 3.090333, 13.029449], [8.025526, 5.591339, 12.387341], [6.566997, 8.034992, 11.783905], [8.025081, 1.667285, 10.966486], [6.566997, 4.099151, 10.350045], [8.025657, 6.603292, 9.72246], [6.566997, 9.023946, 8.900846], [8.025059, 2.61967, 8.172275], [6.566997, 5.094279, 7.679145], [8.024387, 7.466212, 7.005747], [6.566997, 3.125944, 5.760861]]}}, {"cell": "clean Σ11(113) tilt boundary", "k_mesh": [4, 4, 2], "energy_eV": -1263695.1050534805, "stress_GPa": [[1.6013, 0.0228, -0.0602], [0.0228, 1.009, -0.0839], [-0.0602, -0.0839, 0.1366]], "total_site_moment_bohr_magnetons": 0.0, "start_made_by": "relaxation in the learned potential PET-OMat", "start_angstrom": {"symbols": ["Au", "Au", "Au", "Au", "Au", "Au", "Au", "Au", "Au", "Au", "Au", "Au", "Au", "Au", "Au", "Au", "Au", "Au", "Au", "Au", "Au", "Au", "Au", "Au", "Au", "Au", "Au", "Au", "Au", "Au", "Au", "Au", "Au", "Au", "Au", "Au", "Au", "Au", "Au", "Au", "Au", "Au", "Au", "Au", "Au", "Au", "Au", "Au", "Au", "Au", "Au", "Au", "Au", "Au", "Au", "Au", "Au", "Au", "Au", "Au", "Au", "Au", "Au", "Au", "Au", "Au", "Au", "Au", "Au", "Au", "Au", "Au", "Au", "Au", "Au", "Au", "Au", "Au", "Au", "Au", "Au", "Au", "Au", "Au", "Au", "Au", "Au", "Au", "Au", "Au", "Au", "Au", "Au", "Au", "Au", "Au"], "cell": [[8.748961, 0.0, -0.0], [0.0, 9.672341, 0.0], [-1.45816, 0.322411, 20.203903]], "positions": [[1.474496, 0.889188, 15.903014], [1.472455, 3.501271, 17.052538], [0.012107, 1.27836, 18.371809], [0.009896, 3.880504, 19.562474], [2.925532, 1.340649, 0.649553], [2.923322, 3.942793, 1.840217], [1.462973, 1.719882, 3.159488], [1.460933, 4.331966, 4.309012], [0.013176, 3.117841, 14.535569], [1.46879, 0.89803, 13.159774], [1.469209, 3.515287, 12.022887], [0.009664, 1.307419, 10.686783], [2.925765, 3.913735, 9.525243], [1.46622, 1.705866, 8.18914], [1.466639, 4.323123, 7.052253], [2.922253, 2.103312, 5.676458], [2.932656, 5.725358, 15.903014], [2.930615, 8.337442, 17.052538], [1.470267, 6.114531, 18.371809], [1.468057, 8.716675, 19.562474], [4.383692, 6.17682, 0.649553], [4.381482, 8.778964, 1.840217], [2.921134, 6.556053, 3.159488], [2.919093, 9.168136, 4.309012], [1.471336, 7.954012, 14.535569], [2.92695, 5.734201, 13.159774], [2.927369, 8.351458, 12.022887], [1.467824, 6.143589, 10.686783], [4.383925, 8.749905, 9.525243], [2.92438, 6.542037, 8.18914], [2.924799, 9.159294, 7.052253], [4.380413, 6.939483, 5.676458], [4.390816, 0.889188, 15.903014], [4.388776, 3.501271, 17.052538], [2.928428, 1.27836, 18.371809], [2.926217, 3.880504, 19.562474], [5.841853, 1.340649, 0.649553], [5.839642, 3.942793, 1.840217], [4.379294, 1.719882, 3.159488], [4.377253, 4.331966, 4.309012], [2.929496, 3.117841, 14.535569], [4.38511, 0.89803, 13.159774], [4.385529, 3.515287, 12.022887], [2.925984, 1.307419, 10.686783], [5.842086, 3.913735, 9.525243], [4.382541, 1.705866, 8.18914], [4.382959, 4.323123, 7.052253], [5.838574, 2.103312, 5.676458], [5.848977, 5.725358, 15.903014], [5.846936, 8.337442, 17.052538], [4.386588, 6.114531, 18.371809], [4.384377, 8.716675, 19.562474], [7.300013, 6.17682, 0.649553], [7.297802, 8.778964, 1.840217], [5.837454, 6.556053, 3.159488], [5.835413, 9.168136, 4.309012], [4.387656, 7.954012, 14.535569], [5.84327, 5.734201, 13.159774], [5.843689, 8.351458, 12.022887], [4.384144, 6.143589, 10.686783], [7.300246, 8.749905, 9.525243], [5.840701, 6.542037, 8.18914], [5.84112, 9.159294, 7.052253], [7.296734, 6.939483, 5.676458], [7.307137, 0.889188, 15.903014], [7.305096, 3.501271, 17.052538], [5.844748, 1.27836, 18.371809], [5.842537, 3.880504, 19.562474], [0.009212, 1.340649, 0.649553], [0.007001, 3.942793, 1.840217], [7.295614, 1.719882, 3.159488], [7.293574, 4.331966, 4.309012], [5.845817, 3.117841, 14.535569], [7.301431, 0.89803, 13.159774], [7.30185, 3.515287, 12.022887], [5.842305, 1.307419, 10.686783], [0.009445, 3.913735, 9.525243], [7.298861, 1.705866, 8.18914], [7.29928, 4.323123, 7.052253], [0.005933, 2.103312, 5.676458], [0.016336, 5.725358, 15.903014], [0.014295, 8.337442, 17.052538], [7.302908, 6.114531, 18.371809], [7.300698, 8.716675, 19.562474], [1.467372, 6.17682, 0.649553], [1.465161, 8.778964, 1.840217], [0.004813, 6.556053, 3.159488], [0.002772, 9.168136, 4.309012], [7.303977, 7.954012, 14.535569], [0.010629, 5.734201, 13.159774], [0.011048, 8.351458, 12.022887], [7.300465, 6.143589, 10.686783], [1.467605, 8.749905, 9.525243], [0.00806, 6.542037, 8.18914], [0.008479, 9.159294, 7.052253], [1.464093, 6.939483, 5.676458]]}, "relaxed_by_dft_angstrom": {"symbols": ["Au", "Au", "Au", "Au", "Au", "Au", "Au", "Au", "Au", "Au", "Au", "Au", "Au", "Au", "Au", "Au", "Au", "Au", "Au", "Au", "Au", "Au", "Au", "Au", "Au", "Au", "Au", "Au", "Au", "Au", "Au", "Au", "Au", "Au", "Au", "Au", "Au", "Au", "Au", "Au", "Au", "Au", "Au", "Au", "Au", "Au", "Au", "Au", "Au", "Au", "Au", "Au", "Au", "Au", "Au", "Au", "Au", "Au", "Au", "Au", "Au", "Au", "Au", "Au", "Au", "Au", "Au", "Au", "Au", "Au", "Au", "Au", "Au", "Au", "Au", "Au", "Au", "Au", "Au", "Au", "Au", "Au", "Au", "Au", "Au", "Au", "Au", "Au", "Au", "Au", "Au", "Au", "Au", "Au", "Au", "Au"], "cell": [[8.748961, 0.0, 0.0], [0.0, 9.672341, 0.0], [-1.45816, 0.322411, 20.203903]], "positions": [[1.462733, 0.82337, 15.901835], [1.465332, 3.448402, 17.048125], [0.008065, 1.247848, 18.374719], [0.009498, 3.867455, 19.557189], [2.92593, 1.353698, 0.654838], [2.927363, 3.973306, 1.837307], [1.470097, 1.772751, 3.163901], [1.472696, 4.397784, 4.310191], [0.010022, 3.039723, 14.536268], [1.473554, 0.843399, 13.15572], [1.470501, 3.47619, 12.028495], [0.010741, 1.298794, 10.679949], [2.924688, 3.92236, 9.532078], [1.464928, 1.744964, 8.183531], [1.461875, 4.377754, 7.056307], [2.925407, 2.181431, 5.675758], [2.920893, 5.65954, 15.901835], [2.923492, 8.284573, 17.048125], [1.466226, 6.084018, 18.374719], [1.467659, 8.703626, 19.557189], [4.384091, 6.189869, 0.654838], [4.385524, 8.809476, 1.837307], [2.928257, 6.608922, 3.163901], [2.930856, 9.233954, 4.310191], [1.468182, 7.875893, 14.536268], [2.931714, 5.67957, 13.15572], [2.928662, 8.31236, 12.028495], [1.468901, 6.134964, 10.679949], [4.382848, 8.75853, 9.532078], [2.923088, 6.581134, 8.183531], [2.920035, 9.213925, 7.056307], [4.383567, 7.017601, 5.675758], [4.379053, 0.82337, 15.901835], [4.381652, 3.448402, 17.048125], [2.924386, 1.247848, 18.374719], [2.925819, 3.867455, 19.557189], [5.842251, 1.353698, 0.654838], [5.843684, 3.973306, 1.837307], [4.386417, 1.772751, 3.163901], [4.389017, 4.397784, 4.310191], [2.926343, 3.039723, 14.536268], [4.389874, 0.843399, 13.15572], [4.386822, 3.47619, 12.028495], [2.927061, 1.298794, 10.679949], [5.841008, 3.92236, 9.532078], [4.381248, 1.744964, 8.183531], [4.378195, 4.377754, 7.056307], [5.841727, 2.181431, 5.675758], [5.837213, 5.65954, 15.901835], [5.839812, 8.284573, 17.048125], [4.382546, 6.084018, 18.374719], [4.383979, 8.703626, 19.557189], [7.300411, 6.189869, 0.654838], [7.301844, 8.809476, 1.837307], [5.844578, 6.608922, 3.163901], [5.847177, 9.233954, 4.310191], [4.384503, 7.875893, 14.536268], [5.848035, 5.67957, 13.15572], [5.844982, 8.31236, 12.028495], [4.385221, 6.134964, 10.679949], [7.299168, 8.75853, 9.532078], [5.839408, 6.581134, 8.183531], [5.836355, 9.213925, 7.056307], [7.299887, 7.017601, 5.675758], [7.295373, 0.82337, 15.901835], [7.297973, 3.448402, 17.048125], [5.840706, 1.247848, 18.374719], [5.842139, 3.867455, 19.557189], [0.00961, 1.353698, 0.654838], [0.011043, 3.973306, 1.837307], [7.302738, 1.772751, 3.163901], [7.305337, 4.397784, 4.310191], [5.842663, 3.039723, 14.536268], [7.306195, 0.843399, 13.15572], [7.303142, 3.47619, 12.028495], [5.843382, 1.298794, 10.679949], [0.008368, 3.92236, 9.532078], [7.297568, 1.744964, 8.183531], [7.294516, 4.377754, 7.056307], [0.009086, 2.181431, 5.675758], [0.004572, 5.65954, 15.901835], [0.007172, 8.284573, 17.048125], [7.298866, 6.084018, 18.374719], [7.300299, 8.703626, 19.557189], [1.46777, 6.189869, 0.654838], [1.469203, 8.809476, 1.837307], [0.011937, 6.608922, 3.163901], [0.014536, 9.233954, 4.310191], [7.300823, 7.875893, 14.536268], [0.015394, 5.67957, 13.15572], [0.012341, 8.31236, 12.028495], [7.301542, 6.134964, 10.679949], [1.466528, 8.75853, 9.532078], [0.006767, 6.581134, 8.183531], [0.003715, 9.213925, 7.056307], [1.467247, 7.017601, 5.675758]]}}, {"cell": "Σ11(113) tilt boundary with one Sn", "site": "in place of one Au, 0.0 Å from site 1, with like sites only 2.75 Å apart, 11 neighbours at 2.72–3.05 Å and the next at 3.99", "energy_from_the_grain_eV": -0.191, "k_mesh": [4, 4, 2], "energy_eV": -1256570.2981482202, "stress_GPa": [[1.1753, 0.0262, -0.0141], [0.0262, 0.5947, -0.0741], [-0.0141, -0.0741, -0.2883]], "total_site_moment_bohr_magnetons": 0.0, "start_made_by": "relaxation in the learned potential PET-OMat", "start_angstrom": {"symbols": ["Au", "Au", "Au", "Au", "Au", "Au", "Au", "Au", "Au", "Au", "Au", "Au", "Au", "Au", "Au", "Au", "Au", "Au", "Au", "Au", "Au", "Au", "Au", "Au", "Au", "Au", "Au", "Au", "Au", "Au", "Au", "Au", "Au", "Au", "Au", "Au", "Au", "Au", "Au", "Au", "Au", "Au", "Au", "Au", "Au", "Au", "Sn", "Au", "Au", "Au", "Au", "Au", "Au", "Au", "Au", "Au", "Au", "Au", "Au", "Au", "Au", "Au", "Au", "Au", "Au", "Au", "Au", "Au", "Au", "Au", "Au", "Au", "Au", "Au", "Au", "Au", "Au", "Au", "Au", "Au", "Au", "Au", "Au", "Au", "Au", "Au", "Au", "Au", "Au", "Au", "Au", "Au", "Au", "Au", "Au", "Au"], "cell": [[8.748961, 0.0, 0.0], [0.0, 9.672341, 0.0], [-1.45816, 0.322411, 20.203903]], "positions": [[1.466295, 0.810233, 15.911039], [1.46543, 3.436656, 17.058019], [0.010007, 1.23987, 18.377368], [0.007, 3.863255, 19.558098], [2.923743, 1.35117, 0.648677], [2.921095, 3.972324, 1.83526], [1.461951, 1.783136, 3.146242], [1.464998, 4.403935, 4.316048], [0.009522, 3.028539, 14.560726], [1.473262, 0.835927, 13.168172], [1.472672, 3.474978, 12.06182], [0.014389, 1.318478, 10.703447], [2.915757, 3.930113, 9.55632], [1.462969, 1.758152, 8.198166], [1.453789, 4.396045, 7.067997], [2.902038, 2.152744, 5.657447], [2.916749, 5.646716, 15.908675], [2.925222, 8.270318, 17.051898], [1.466004, 6.074358, 18.378742], [1.468944, 8.696018, 19.555078], [4.38205, 6.18533, 0.654909], [4.38285, 8.808913, 1.82869], [2.922649, 6.610163, 3.157084], [2.915038, 9.242135, 4.291297], [1.469167, 7.867345, 14.545735], [2.936494, 5.678002, 13.165107], [2.931827, 8.313013, 12.036749], [1.472265, 6.147626, 10.697897], [4.388766, 8.765983, 9.537814], [2.907676, 6.632619, 8.197811], [2.925141, 9.246821, 7.055457], [4.384958, 7.109868, 5.652037], [4.381507, 0.809195, 15.911251], [4.379163, 3.435653, 17.053969], [2.925464, 1.238216, 18.377567], [2.925128, 3.862415, 19.561111], [5.840153, 1.351452, 0.649053], [5.84472, 3.97354, 1.835772], [4.382752, 1.773693, 3.148843], [4.383444, 4.403099, 4.305539], [2.927397, 3.030165, 14.547592], [4.390008, 0.836752, 13.16835], [4.390099, 3.471984, 12.040492], [2.9347, 1.299759, 10.695166], [5.862005, 3.929841, 9.556962], [4.386633, 1.769465, 8.190431], [4.387024, 4.43925, 7.041862], [5.860614, 2.153377, 5.657222], [5.833308, 5.646216, 15.909106], [5.840857, 8.269905, 17.053644], [4.381419, 6.074674, 18.377646], [4.38485, 8.695608, 19.55626], [7.299173, 6.188186, 0.655573], [7.302856, 8.809078, 1.830302], [5.845772, 6.611698, 3.156728], [5.854798, 9.244401, 4.289078], [4.385741, 7.866851, 14.543669], [5.851174, 5.678495, 13.164812], [5.846579, 8.312301, 12.036899], [4.389725, 6.13892, 10.693872], [7.311779, 8.787003, 9.546273], [5.86597, 6.631464, 8.198597], [5.845644, 9.245709, 7.053794], [7.308236, 7.043199, 5.674295], [7.296255, 0.809563, 15.912025], [7.293433, 3.436093, 17.05503], [5.841519, 1.238645, 18.378685], [5.841107, 3.863802, 19.557338], [0.007936, 1.354483, 0.648471], [0.007883, 3.982482, 1.838019], [7.305421, 1.784123, 3.146013], [7.302549, 4.404608, 4.316653], [5.837728, 3.030767, 14.546589], [7.305832, 0.835631, 13.169298], [7.307441, 3.475454, 12.062476], [5.845302, 1.299303, 10.694912], [0.01438, 3.937372, 9.563093], [7.310036, 1.758589, 8.196366], [7.318967, 4.397671, 7.068825], [0.007964, 2.198613, 5.675301], [-8.9e-05, 5.647356, 15.911663], [0.008276, 8.271945, 17.05331], [7.298248, 6.075689, 18.380331], [7.301396, 8.698146, 19.556117], [1.466225, 6.187946, 0.655542], [1.465123, 8.808193, 1.830751], [0.009765, 6.617539, 3.167864], [0.009644, 9.25377, 4.30756], [7.30051, 7.866918, 14.545897], [0.019157, 5.679615, 13.169688], [0.015295, 8.312969, 12.0409], [7.309148, 6.148935, 10.69706], [1.464633, 8.786892, 9.547427], [0.013697, 6.611924, 8.20094], [0.011191, 9.235841, 7.056247], [1.460907, 7.042379, 5.674095]]}, "relaxed_by_dft_angstrom": {"symbols": ["Au", "Au", "Au", "Au", "Au", "Au", "Au", "Au", "Au", "Au", "Au", "Au", "Au", "Au", "Au", "Au", "Au", "Au", "Au", "Au", "Au", "Au", "Au", "Au", "Au", "Au", "Au", "Au", "Au", "Au", "Au", "Au", "Au", "Au", "Au", "Au", "Au", "Au", "Au", "Au", "Au", "Au", "Au", "Au", "Au", "Au", "Sn", "Au", "Au", "Au", "Au", "Au", "Au", "Au", "Au", "Au", "Au", "Au", "Au", "Au", "Au", "Au", "Au", "Au", "Au", "Au", "Au", "Au", "Au", "Au", "Au", "Au", "Au", "Au", "Au", "Au", "Au", "Au", "Au", "Au", "Au", "Au", "Au", "Au", "Au", "Au", "Au", "Au", "Au", "Au", "Au", "Au", "Au", "Au", "Au", "Au"], "cell": [[8.748961, 0.0, 0.0], [0.0, 9.672341, 0.0], [-1.45816, 0.322411, 20.203903]], "positions": [[1.465222, 0.809067, 15.9097], [1.465873, 3.434205, 17.057534], [0.006724, 1.237183, 18.37732], [0.00733, 3.864619, 19.560425], [2.92242, 1.351286, 0.64714], [2.923863, 3.97337, 1.844642], [1.465779, 1.786741, 3.150415], [1.468143, 4.410925, 4.317422], [0.010437, 3.032909, 14.552196], [1.473836, 0.843089, 13.166554], [1.4735, 3.480078, 12.048343], [0.013551, 1.318251, 10.698626], [2.916605, 3.93459, 9.544972], [1.464013, 1.756276, 8.197103], [1.451442, 4.395376, 7.068255], [2.902595, 2.145613, 5.661183], [2.920961, 5.642998, 15.911903], [2.92425, 8.268783, 17.05236], [1.464675, 6.073262, 18.376551], [1.466091, 8.694646, 19.558276], [4.382758, 6.184168, 0.654948], [4.38362, 8.807072, 1.832133], [2.923955, 6.613107, 3.156626], [2.918123, 9.244364, 4.29707], [1.470037, 7.866428, 14.540171], [2.93453, 5.679401, 13.166541], [2.930886, 8.319592, 12.039522], [1.4736, 6.152811, 10.696282], [4.387226, 8.771262, 9.542173], [2.914569, 6.617168, 8.191349], [2.924108, 9.236765, 7.06212], [4.384951, 7.091927, 5.650253], [4.380472, 0.807943, 15.910288], [4.380069, 3.432652, 17.059893], [2.92281, 1.236624, 18.377504], [2.922467, 3.862161, 19.567763], [5.841204, 1.351479, 0.64823], [5.843304, 3.973123, 1.845822], [4.383857, 1.771238, 3.147432], [4.385342, 4.399424, 4.318393], [2.928912, 3.033694, 14.544136], [4.391223, 0.841536, 13.166749], [4.389846, 3.47754, 12.034323], [2.93099, 1.307793, 10.694141], [5.85814, 3.934879, 9.547358], [4.387019, 1.772059, 8.186663], [4.386369, 4.425266, 7.038175], [5.868706, 2.144938, 5.661737], [5.837492, 5.641574, 15.912057], [5.838797, 8.268175, 17.05351], [4.380707, 6.072546, 18.378649], [4.381011, 8.69564, 19.559361], [7.297613, 6.187979, 0.654537], [7.301443, 8.811714, 1.831906], [5.846547, 6.612216, 3.159432], [5.852464, 9.244801, 4.297476], [4.387165, 7.865445, 14.542619], [5.851371, 5.67827, 13.167133], [5.848303, 8.319797, 12.039119], [4.38887, 6.146947, 10.702322], [7.306177, 8.784008, 9.545261], [5.857836, 6.61802, 8.192442], [5.844756, 9.236, 7.062778], [7.312681, 7.048322, 5.672191], [7.29478, 0.80698, 15.911051], [7.29657, 3.432114, 17.057023], [5.839511, 1.237109, 18.378753], [5.840083, 3.864228, 19.562532], [0.007818, 1.355366, 0.650696], [0.009966, 3.982363, 1.837344], [7.303241, 1.786754, 3.150819], [7.307408, 4.410412, 4.319715], [5.84094, 3.032003, 14.545822], [7.309129, 0.843006, 13.167823], [7.304424, 3.479871, 12.049874], [5.844886, 1.306416, 10.6953], [0.013169, 3.940823, 9.559468], [7.307348, 1.755671, 8.198937], [7.316873, 4.394237, 7.071294], [0.010801, 2.189873, 5.678332], [0.001826, 5.644027, 15.908836], [0.008483, 8.269574, 17.049842], [7.297571, 6.075164, 18.379514], [7.29858, 8.697113, 19.557852], [1.467552, 6.188511, 0.654165], [1.465399, 8.812516, 1.831405], [0.010106, 6.620832, 3.162143], [0.011296, 9.259176, 4.304289], [7.301696, 7.866151, 14.542097], [0.018979, 5.679811, 13.162944], [0.014335, 8.318939, 12.037554], [7.303966, 6.151567, 10.697163], [1.468765, 8.784864, 9.544918], [0.012, 6.616248, 8.200357], [0.009729, 9.233593, 7.058235], [1.459426, 7.049157, 5.670435]]}}, {"cell": "Σ11(113) tilt boundary with one Sn", "site": "in place of one Au, 0.0 Å from site 3, with like sites only 2.92 Å apart, 12 neighbours at 2.93–3.04 Å and the next at 4.13", "energy_from_the_grain_eV": -0.17, "k_mesh": [4, 4, 2], "energy_eV": -1256570.2742210818, "stress_GPa": [[1.1636, 0.022, -0.0118], [0.022, 0.6515, -0.044], [-0.0118, -0.044, -0.3715]], "total_site_moment_bohr_magnetons": 0.0, "start_made_by": "relaxation in the learned potential PET-OMat", "start_angstrom": {"symbols": ["Au", "Au", "Au", "Au", "Au", "Au", "Au", "Au", "Au", "Au", "Au", "Au", "Au", "Au", "Au", "Au", "Au", "Au", "Au", "Au", "Au", "Au", "Au", "Au", "Au", "Au", "Au", "Au", "Au", "Au", "Au", "Sn", "Au", "Au", "Au", "Au", "Au", "Au", "Au", "Au", "Au", "Au", "Au", "Au", "Au", "Au", "Au", "Au", "Au", "Au", "Au", "Au", "Au", "Au", "Au", "Au", "Au", "Au", "Au", "Au", "Au", "Au", "Au", "Au", "Au", "Au", "Au", "Au", "Au", "Au", "Au", "Au", "Au", "Au", "Au", "Au", "Au", "Au", "Au", "Au", "Au", "Au", "Au", "Au", "Au", "Au", "Au", "Au", "Au", "Au", "Au", "Au", "Au", "Au", "Au", "Au"], "cell": [[8.748961, 0.0, 0.0], [0.0, 9.672341, 0.0], [-1.45816, 0.322411, 20.203903]], "positions": [[1.46581, 0.809075, 15.906216], [1.463807, 3.433273, 17.051707], [0.008605, 1.241436, 18.374926], [0.007465, 3.863141, 19.553635], [2.919349, 1.354075, 0.652029], [2.921162, 3.975397, 1.830666], [1.455393, 1.807697, 3.156748], [1.464627, 4.422498, 4.311799], [0.00955, 3.026609, 14.545773], [1.474864, 0.836254, 13.163118], [1.476316, 3.470208, 12.043364], [0.018248, 1.30375, 10.691437], [2.927926, 3.923102, 9.547937], [1.468814, 1.777869, 8.198898], [1.460781, 4.40148, 7.062573], [2.924221, 2.203328, 5.681], [2.915836, 5.646731, 15.908046], [2.924735, 8.272584, 17.051501], [1.467949, 6.076748, 18.376286], [1.468717, 8.70332, 19.558322], [4.38201, 6.183509, 0.64143], [4.379031, 8.813204, 1.835827], [2.908117, 6.62272, 3.122067], [2.89871, 9.274281, 4.305923], [1.469387, 7.866606, 14.543948], [2.938788, 5.67196, 13.167524], [2.933155, 8.307937, 12.037694], [1.467562, 6.13675, 10.711572], [4.391843, 8.75723, 9.546594], [2.911781, 6.591745, 8.231525], [2.917919, 9.250362, 7.071701], [4.384259, 6.997866, 5.678711], [4.381016, 0.808792, 15.905971], [4.378675, 3.434147, 17.048166], [2.924404, 1.238376, 18.37531], [2.923992, 3.858509, 19.554443], [5.838111, 1.354173, 0.652091], [5.844128, 3.975891, 1.83058], [4.378436, 1.77695, 3.152494], [4.385388, 4.388226, 4.298578], [2.925815, 3.027574, 14.543646], [4.39168, 0.835178, 13.162313], [4.392, 3.466395, 12.040382], [2.933011, 1.296917, 10.691547], [5.851964, 3.923472, 9.547673], [4.391342, 1.744486, 8.206329], [4.384018, 4.363472, 7.078429], [5.842114, 2.20301, 5.681454], [5.830691, 5.645678, 15.904773], [5.840332, 8.273299, 17.051106], [4.380733, 6.07732, 18.37176], [4.382635, 8.702239, 19.558843], [7.305606, 6.19497, 0.632412], [7.301575, 8.824032, 1.833626], [5.859168, 6.623281, 3.120745], [5.849729, 9.272738, 4.307571], [4.386107, 7.867047, 14.54287], [5.851911, 5.67199, 13.16506], [5.847755, 8.307121, 12.037736], [4.390032, 6.124737, 10.70079], [7.314169, 8.768676, 9.547012], [5.861238, 6.591897, 8.231901], [5.869129, 9.25106, 7.073291], [7.317195, 7.051298, 5.680285], [7.297263, 0.809123, 15.906121], [7.294491, 3.433993, 17.05094], [5.840148, 1.240408, 18.374894], [5.838238, 3.863253, 19.551457], [0.004065, 1.361866, 0.651949], [0.00676, 3.993477, 1.827491], [7.300847, 1.805679, 3.158618], [7.306933, 4.42208, 4.311939], [5.841755, 3.027802, 14.542879], [7.307361, 0.835314, 13.163626], [7.307387, 3.470152, 12.042695], [5.853176, 1.29644, 10.691109], [0.015462, 3.939555, 9.552184], [7.315307, 1.779106, 8.198818], [7.305267, 4.402254, 7.062396], [0.00955, 2.209545, 5.680072], [0.003201, 5.646367, 15.91612], [0.00887, 8.275367, 17.052407], [7.296598, 6.077401, 18.364351], [7.299727, 8.707506, 19.553153], [1.459361, 6.194756, 0.632805], [1.457202, 8.823271, 1.833139], [0.009088, 6.630162, 3.15749], [0.000457, 9.267957, 4.311221], [7.301398, 7.864096, 14.543779], [0.020501, 5.668907, 13.179881], [0.016858, 8.309224, 12.043562], [7.315114, 6.137962, 10.710311], [1.469655, 8.768387, 9.547188], [0.012777, 6.600353, 8.198497], [0.0188, 9.24708, 7.066643], [1.451843, 7.051061, 5.678624]]}, "relaxed_by_dft_angstrom": {"symbols": ["Au", "Au", "Au", "Au", "Au", "Au", "Au", "Au", "Au", "Au", "Au", "Au", "Au", "Au", "Au", "Au", "Au", "Au", "Au", "Au", "Au", "Au", "Au", "Au", "Au", "Au", "Au", "Au", "Au", "Au", "Au", "Sn", "Au", "Au", "Au", "Au", "Au", "Au", "Au", "Au", "Au", "Au", "Au", "Au", "Au", "Au", "Au", "Au", "Au", "Au", "Au", "Au", "Au", "Au", "Au", "Au", "Au", "Au", "Au", "Au", "Au", "Au", "Au", "Au", "Au", "Au", "Au", "Au", "Au", "Au", "Au", "Au", "Au", "Au", "Au", "Au", "Au", "Au", "Au", "Au", "Au", "Au", "Au", "Au", "Au", "Au", "Au", "Au", "Au", "Au", "Au", "Au", "Au", "Au", "Au", "Au"], "cell": [[8.748961, 0.0, 0.0], [0.0, 9.672341, 0.0], [-1.45816, 0.322411, 20.203903]], "positions": [[1.466678, 0.807383, 15.906348], [1.46406, 3.431907, 17.052413], [0.005688, 1.240607, 18.377639], [0.004335, 3.867567, 19.554182], [2.922246, 1.358159, 0.652714], [2.92256, 3.978856, 1.830405], [1.462119, 1.804925, 3.156735], [1.462525, 4.421102, 4.310292], [0.011882, 3.02667, 14.542406], [1.474255, 0.836789, 13.160438], [1.47496, 3.473334, 12.040613], [0.016065, 1.305173, 10.690947], [2.929656, 3.925398, 9.549134], [1.470172, 1.77274, 8.20164], [1.462471, 4.394458, 7.0647], [2.920422, 2.201555, 5.681073], [2.918474, 5.642817, 15.910445], [2.923996, 8.269996, 17.053801], [1.462815, 6.078765, 18.37373], [1.465758, 8.705671, 19.560697], [4.382314, 6.188298, 0.637504], [4.38181, 8.817434, 1.841318], [2.912221, 6.622412, 3.1262], [2.909799, 9.266494, 4.310417], [1.470859, 7.86654, 14.544065], [2.93611, 5.673622, 13.167402], [2.933001, 8.311534, 12.036644], [1.469124, 6.139534, 10.706432], [4.388729, 8.762614, 9.53779], [2.915403, 6.585671, 8.226308], [2.914025, 9.238375, 7.066832], [4.385488, 6.993122, 5.680875], [4.380851, 0.80596, 15.907744], [4.379199, 3.431425, 17.054049], [2.921529, 1.23838, 18.376033], [2.920887, 3.862879, 19.553736], [5.836952, 1.358174, 0.651656], [5.840686, 3.97858, 1.830127], [4.380988, 1.781447, 3.162166], [4.384541, 4.399403, 4.301792], [2.930079, 3.026819, 14.541977], [4.392208, 0.834183, 13.162697], [4.392571, 3.470041, 12.042334], [2.933416, 1.301088, 10.692583], [5.847612, 3.924914, 9.548516], [4.388727, 1.745971, 8.195928], [4.385949, 4.370338, 7.077981], [5.849486, 2.201648, 5.681009], [5.83218, 5.64041, 15.906688], [5.839743, 8.271559, 17.050574], [4.381634, 6.077884, 18.37276], [4.380085, 8.706918, 19.559899], [7.302275, 6.197291, 0.636607], [7.301096, 8.827074, 1.834144], [5.856723, 6.621781, 3.127822], [5.854724, 9.265464, 4.309342], [4.3872, 7.863652, 14.542699], [5.855785, 5.674131, 13.16511], [5.84706, 8.310863, 12.035388], [4.389306, 6.131298, 10.705621], [7.308329, 8.77075, 9.544969], [5.858052, 6.587439, 8.227689], [5.861751, 9.240154, 7.065862], [7.317134, 7.043, 5.684042], [7.297869, 0.806513, 15.90672], [7.296459, 3.432436, 17.05219], [5.839614, 1.24104, 18.3771], [5.838593, 3.866381, 19.555381], [0.005784, 1.362973, 0.65265], [0.00792, 3.994972, 1.830147], [7.300415, 1.805786, 3.156104], [7.307422, 4.420819, 4.310488], [5.844751, 3.026254, 14.542495], [7.308274, 0.836265, 13.160678], [7.309153, 3.472335, 12.040124], [5.847723, 1.300428, 10.691458], [0.014117, 3.94012, 9.547358], [7.30765, 1.772736, 8.201046], [7.307786, 4.394977, 7.064901], [0.010513, 2.202689, 5.680893], [0.004005, 5.641622, 15.911654], [0.009208, 8.272171, 17.050675], [7.2949, 6.079381, 18.365762], [7.29781, 8.705557, 19.555412], [1.460808, 6.196731, 0.63627], [1.462222, 8.82549, 1.834757], [0.008575, 6.634177, 3.154975], [0.007039, 9.274023, 4.310185], [7.302184, 7.865439, 14.542946], [0.020841, 5.671947, 13.172126], [0.014699, 8.309266, 12.040412], [7.309969, 6.138507, 10.705946], [1.469933, 8.770975, 9.545825], [0.013287, 6.600831, 8.202026], [0.01414, 9.249005, 7.068168], [1.453853, 7.043311, 5.677482]]}}, {"cell": "Σ11(113) tilt boundary with one Sn", "site": "in place of one Au, 0.0 Å from site 4, with like sites only 2.86 Å apart, 12 neighbours at 2.87–3.02 Å and the next at 4.05", "energy_from_the_grain_eV": -0.0, "k_mesh": [4, 4, 2], "energy_eV": -1256570.1054193503, "stress_GPa": [[1.1373, 0.026, -0.0151], [0.026, 0.6131, -0.0812], [-0.0151, -0.0812, -0.3483]], "total_site_moment_bohr_magnetons": 0.0, "start_made_by": "relaxation in the learned potential PET-OMat", "start_angstrom": {"symbols": ["Au", "Au", "Au", "Au", "Au", "Au", "Au", "Au", "Au", "Au", "Au", "Au", "Sn", "Au", "Au", "Au", "Au", "Au", "Au", "Au", "Au", "Au", "Au", "Au", "Au", "Au", "Au", "Au", "Au", "Au", "Au", "Au", "Au", "Au", "Au", "Au", "Au", "Au", "Au", "Au", "Au", "Au", "Au", "Au", "Au", "Au", "Au", "Au", "Au", "Au", "Au", "Au", "Au", "Au", "Au", "Au", "Au", "Au", "Au", "Au", "Au", "Au", "Au", "Au", "Au", "Au", "Au", "Au", "Au", "Au", "Au", "Au", "Au", "Au", "Au", "Au", "Au", "Au", "Au", "Au", "Au", "Au", "Au", "Au", "Au", "Au", "Au", "Au", "Au", "Au", "Au", "Au", "Au", "Au", "Au", "Au"], "cell": [[8.748961, 0.0, 0.0], [0.0, 9.672341, 0.0], [-1.45816, 0.322411, 20.203903]], "positions": [[1.465064, 0.81229, 15.915774], [1.464077, 3.439928, 17.062478], [0.009905, 1.24221, 18.384852], [0.008393, 3.867141, 19.56389], [2.923584, 1.357543, 0.65539], [2.926664, 3.982266, 1.828187], [1.465507, 1.785171, 3.157408], [1.474041, 4.413673, 4.29084], [0.003022, 3.030201, 14.568035], [1.474245, 0.828424, 13.172357], [1.457664, 3.468302, 12.07816], [0.009725, 1.293377, 10.694526], [2.92746, 3.927046, 9.538582], [1.452377, 1.739724, 8.162057], [1.443846, 4.407222, 7.033144], [2.924977, 2.212761, 5.657482], [2.916512, 5.6525, 15.917585], [2.925351, 8.27641, 17.057284], [1.466352, 6.079849, 18.382994], [1.469287, 8.703241, 19.559808], [4.384901, 6.194695, 0.655763], [4.383173, 8.817484, 1.833626], [2.927877, 6.625814, 3.153659], [2.922123, 9.2504, 4.298007], [1.467677, 7.868301, 14.548768], [2.935874, 5.674897, 13.178341], [2.930554, 8.302731, 12.039622], [1.461226, 6.164023, 10.69671], [4.39017, 8.775684, 9.528062], [2.92748, 6.63266, 8.162821], [2.930417, 9.251798, 7.036544], [4.385019, 7.04262, 5.665198], [4.382373, 0.812132, 15.916523], [4.378603, 3.439729, 17.061039], [2.925572, 1.242991, 18.382548], [2.926255, 3.867044, 19.56192], [5.839883, 1.358007, 0.658556], [5.845857, 3.981361, 1.837241], [4.382291, 1.785376, 3.156798], [4.384705, 4.41438, 4.29215], [2.925086, 3.024748, 14.56084], [4.388718, 0.828197, 13.172761], [4.405688, 3.467703, 12.077692], [2.931953, 1.287175, 10.696114], [5.857622, 3.929786, 9.543955], [4.405739, 1.741091, 8.163378], [4.405725, 4.408425, 7.034155], [5.842481, 2.188162, 5.66753], [5.832282, 5.648277, 15.913992], [5.840119, 8.272484, 17.059332], [4.382738, 6.081059, 18.382878], [4.385486, 8.703295, 19.562088], [7.30013, 6.194935, 0.658944], [7.299006, 8.815793, 1.837966], [5.845216, 6.619401, 3.162565], [5.838246, 9.244956, 4.302521], [4.386238, 7.869181, 14.549008], [5.85433, 5.681559, 13.170302], [5.854014, 8.319491, 12.042887], [4.399415, 6.164087, 10.695258], [7.30554, 8.76513, 9.532808], [5.851071, 6.605184, 8.185871], [5.856559, 9.218082, 7.043385], [7.301405, 7.012798, 5.668766], [7.297746, 0.806051, 15.921754], [7.295735, 3.437573, 17.070577], [5.841071, 1.241635, 18.3859], [5.839599, 3.867424, 19.562934], [0.006104, 1.358187, 0.659183], [0.006016, 3.98155, 1.836629], [7.298503, 1.781638, 3.16352], [7.303624, 4.402997, 4.313116], [5.848033, 3.030407, 14.567376], [7.306025, 0.847553, 13.180582], [7.306006, 3.475736, 12.046566], [5.85451, 1.293989, 10.694812], [0.0002, 3.92859, 9.543334], [7.304072, 1.753378, 8.186775], [7.298494, 4.387993, 7.060722], [0.006412, 2.188496, 5.668275], [0.000684, 5.648675, 15.914812], [0.010032, 8.27312, 17.058577], [7.298106, 6.080008, 18.381902], [7.300737, 8.70285, 19.56185], [1.466298, 6.195283, 0.654885], [1.465434, 8.817698, 1.833885], [0.010708, 6.619432, 3.162382], [0.006331, 9.244273, 4.303464], [7.301003, 7.866933, 14.551493], [0.015893, 5.681307, 13.171562], [0.00778, 8.319275, 12.042967], [7.305762, 6.145715, 10.693878], [1.472643, 8.774663, 9.528155], [0.005593, 6.603704, 8.185583], [0.00361, 9.216208, 7.044156], [1.468621, 7.040855, 5.664724]]}, "relaxed_by_dft_angstrom": {"symbols": ["Au", "Au", "Au", "Au", "Au", "Au", "Au", "Au", "Au", "Au", "Au", "Au", "Sn", "Au", "Au", "Au", "Au", "Au", "Au", "Au", "Au", "Au", "Au", "Au", "Au", "Au", "Au", "Au", "Au", "Au", "Au", "Au", "Au", "Au", "Au", "Au", "Au", "Au", "Au", "Au", "Au", "Au", "Au", "Au", "Au", "Au", "Au", "Au", "Au", "Au", "Au", "Au", "Au", "Au", "Au", "Au", "Au", "Au", "Au", "Au", "Au", "Au", "Au", "Au", "Au", "Au", "Au", "Au", "Au", "Au", "Au", "Au", "Au", "Au", "Au", "Au", "Au", "Au", "Au", "Au", "Au", "Au", "Au", "Au", "Au", "Au", "Au", "Au", "Au", "Au", "Au", "Au", "Au", "Au", "Au", "Au"], "cell": [[8.748961, 0.0, 0.0], [0.0, 9.672341, 0.0], [-1.45816, 0.322411, 20.203903]], "positions": [[1.462503, 0.810421, 15.916335], [1.464435, 3.438311, 17.061624], [0.006385, 1.241217, 18.382393], [0.006914, 3.865341, 19.567023], [2.923576, 1.355901, 0.656043], [2.926246, 3.981154, 1.837331], [1.466435, 1.789469, 3.158237], [1.476063, 4.419153, 4.302203], [0.004472, 3.037459, 14.562042], [1.473564, 0.836874, 13.171603], [1.458737, 3.474653, 12.068456], [0.008902, 1.30295, 10.692742], [2.928527, 3.929106, 9.525666], [1.452348, 1.733739, 8.168599], [1.44421, 4.392297, 7.04569], [2.927717, 2.204112, 5.663966], [2.921335, 5.647013, 15.915709], [2.925088, 8.272171, 17.056841], [1.464785, 6.076816, 18.381295], [1.466016, 8.701032, 19.560724], [4.383533, 6.193701, 0.654751], [4.384045, 8.818035, 1.836313], [2.927996, 6.628888, 3.156886], [2.926277, 9.253465, 4.3036], [1.471193, 7.873045, 14.545439], [2.934292, 5.680433, 13.175689], [2.931299, 8.31453, 12.037352], [1.465795, 6.156541, 10.693917], [4.387833, 8.771564, 9.534916], [2.925952, 6.619138, 8.161111], [2.927195, 9.235344, 7.04544], [4.388623, 7.032424, 5.667755], [4.381865, 0.810891, 15.915991], [4.380627, 3.439043, 17.060281], [2.923271, 1.24168, 18.382622], [2.924311, 3.865245, 19.565202], [5.840963, 1.357413, 0.657562], [5.843224, 3.981726, 1.84004], [4.384414, 1.788181, 3.158688], [4.385768, 4.418128, 4.302913], [2.926518, 3.02054, 14.556631], [4.392043, 0.835627, 13.171236], [4.401873, 3.474869, 12.068056], [2.931034, 1.304947, 10.695737], [5.857773, 3.930588, 9.543864], [4.404979, 1.732544, 8.168672], [4.401879, 4.391887, 7.047314], [5.846943, 2.18608, 5.669026], [5.8372, 5.649299, 15.911603], [5.84009, 8.270764, 17.057497], [4.382501, 6.076402, 18.382038], [4.382386, 8.701748, 19.562234], [7.299236, 6.193494, 0.658564], [7.299587, 8.815938, 1.83937], [5.844816, 6.621629, 3.161638], [5.840985, 9.249407, 4.306893], [4.387074, 7.87263, 14.544918], [5.852399, 5.688178, 13.168023], [5.852415, 8.326645, 12.03666], [4.394339, 6.156351, 10.694599], [7.303715, 8.769534, 9.533383], [5.848605, 6.593697, 8.188457], [5.852625, 9.206955, 7.0508], [7.302559, 7.017188, 5.668139], [7.295765, 0.809564, 15.916479], [7.296984, 3.439287, 17.066894], [5.838866, 1.241095, 18.381957], [5.838882, 3.865434, 19.565757], [0.006405, 1.356732, 0.656921], [0.009021, 3.981568, 1.839571], [7.300336, 1.783293, 3.160003], [7.306371, 4.407455, 4.308947], [5.84813, 3.03659, 14.561264], [7.306503, 0.855541, 13.171934], [7.306111, 3.485801, 12.0441], [5.851196, 1.301831, 10.692943], [-0.000382, 3.931309, 9.539968], [7.302859, 1.743092, 8.184467], [7.297361, 4.380675, 7.056653], [0.008739, 2.187735, 5.668163], [0.003704, 5.649871, 15.912865], [0.008292, 8.271516, 17.056156], [7.297103, 6.077067, 18.382326], [7.298055, 8.701302, 19.561944], [1.467025, 6.193877, 0.654721], [1.466463, 8.818632, 1.836406], [0.011432, 6.622552, 3.160188], [0.010775, 9.250055, 4.306727], [7.302755, 7.87422, 14.544776], [0.016593, 5.690565, 13.168484], [0.010453, 8.328396, 12.036753], [7.30508, 6.15514, 10.693426], [1.470027, 8.772767, 9.533962], [0.00481, 6.594471, 8.187524], [0.003169, 9.208614, 7.050245], [1.467084, 7.034004, 5.667189]]}}, {"cell": "clean Σ5(100) twist boundary", "k_mesh": [4, 4, 2], "energy_eV": -1316346.947718376, "stress_GPa": [[1.8846, -0.038, -0.0541], [-0.038, 1.7833, 0.018], [-0.0541, 0.018, 0.1908]], "total_site_moment_bohr_magnetons": 0.0, "start_made_by": "relaxation in the learned potential PET-OMat", "start_angstrom": {"symbols": ["Au", "Au", "Au", "Au", "Au", "Au", "Au", "Au", "Au", "Au", "Au", "Au", "Au", "Au", "Au", "Au", "Au", "Au", "Au", "Au", "Au", "Au", "Au", "Au", "Au", "Au", "Au", "Au", "Au", "Au", "Au", "Au", "Au", "Au", "Au", "Au", "Au", "Au", "Au", "Au", "Au", "Au", "Au", "Au", "Au", "Au", "Au", "Au", "Au", "Au", "Au", "Au", "Au", "Au", "Au", "Au", "Au", "Au", "Au", "Au", "Au", "Au", "Au", "Au", "Au", "Au", "Au", "Au", "Au", "Au", "Au", "Au", "Au", "Au", "Au", "Au", "Au", "Au", "Au", "Au", "Au", "Au", "Au", "Au", "Au", "Au", "Au", "Au", "Au", "Au", "Au", "Au", "Au", "Au", "Au", "Au", "Au", "Au", "Au", "Au"], "cell": [[8.748961, -2.91632, 0.0], [2.91632, 8.748961, 0.0], [1.749792, -0.583264, 21.268301]], "positions": [[10.52832, 2.248546, 17.20622], [4.685574, 2.324675, 16.860195], [4.673985, 5.31329, 17.206249], [7.675675, 2.337467, 17.205697], [10.43812, -0.601266, 17.205359], [11.928068, 3.802462, 19.191777], [6.127068, 3.735578, 19.197805], [9.05504, 0.870618, 19.289798], [3.24663, 0.924336, 19.188972], [3.276237, 3.7679, 19.193999], [0.018773, 0.001207, 0.010574], [10.527249, -0.582976, 21.277035], [10.520151, 2.338549, 21.267928], [2.93247, 2.913242, 0.02152], [2.925372, 5.834768, 0.012413], [1.524553, 1.449329, 2.097671], [10.176384, 1.483891, 2.09545], [10.205991, 4.327455, 2.100476], [4.397581, 4.381173, 1.99965], [7.325553, 1.516214, 2.091643], [2.9243, 3.003246, 4.083229], [3.014501, 5.853057, 4.08409], [5.776946, 2.914324, 4.083752], [8.778636, -0.061499, 4.0832], [8.767047, 2.927117, 4.429254], [2.695462, 1.97962, 14.71824], [10.855504, 3.252784, 14.71735], [4.333188, 4.31359, 14.71738], [6.668658, 2.67314, 14.717902], [9.053063, 0.868845, 15.063404], [4.685056, 2.32728, 12.633801], [4.145741, 6.396571, 12.731822], [9.364015, -1.114792, 12.734627], [8.74641, 2.862464, 12.725794], [11.046468, 1.177823, 12.729601], [9.642631, -3.206745, 10.644724], [9.058894, 0.871101, 10.633778], [2.635133, 2.047729, 10.646564], [10.817488, 3.204062, 10.642885], [4.393726, 4.380691, 10.655671], [8.767564, 2.924512, 8.655648], [2.406153, 4.073968, 8.559848], [4.706211, 2.389328, 8.563655], [4.088606, 6.366584, 8.554822], [9.30688, -1.14478, 8.557627], [10.757159, 3.272172, 6.571209], [4.399557, 4.382946, 6.226045], [6.783963, 2.578652, 6.571547], [9.119432, 0.938202, 6.572069], [2.597117, 1.999008, 6.572098], [4.695679, -0.667775, 17.20622], [10.518215, 5.240995, 16.860195], [7.590305, -0.519351, 17.206249], [1.843034, -0.578853, 17.205697], [7.521799, 5.231375, 17.205359], [6.095427, 0.886142, 19.191777], [9.043388, -2.097063, 19.197805], [6.138719, 6.703259, 19.289798], [9.079271, 3.840657, 19.188972], [9.108878, 6.684221, 19.193999], [5.851414, 2.917528, 0.010574], [7.610928, 5.249665, 21.277035], [4.68751, -0.577771, 21.267928], [8.765111, 5.829563, 0.02152], [5.841692, 0.002127, 0.012413], [7.357194, 4.36565, 2.097671], [4.343743, -1.432429, 2.09545], [4.37335, 1.411135, 2.100476], [7.313901, -1.451468, 1.99965], [4.409232, 7.348855, 2.091643], [8.756941, 5.919566, 4.083229], [5.930821, 0.020416, 4.08409], [11.609587, 5.830644, 4.083752], [5.862316, 5.771142, 4.0832], [2.934406, 0.010796, 4.429254], [8.528103, 4.89594, 14.71824], [5.022863, 0.336463, 14.71735], [7.249509, -1.519051, 14.71738], [9.584978, -3.159501, 14.717902], [6.136743, 6.701486, 15.063404], [10.517697, 5.2436, 12.633801], [7.062061, 0.56393, 12.731822], [6.447695, 4.717849, 12.734627], [2.913769, -0.053857, 12.725794], [5.213827, -1.738497, 12.729601], [6.72631, 2.625896, 10.644724], [6.142574, 6.703742, 10.633778], [8.467774, 4.96405, 10.646564], [4.984847, 0.287742, 10.642885], [7.310047, -1.45195, 10.655671], [2.934923, 0.008191, 8.655648], [5.322473, -1.758673, 8.559848], [10.538852, 5.305648, 8.563655], [7.004926, 0.533943, 8.554822], [6.39056, 4.687861, 8.557627], [4.924518, 0.355851, 6.571209], [7.315878, -1.449695, 6.226045], [3.867642, 8.411293, 6.571547], [6.203112, 6.770843, 6.572069], [8.429758, 4.915328, 6.572098]]}, "relaxed_by_dft_angstrom": {"symbols": ["Au", "Au", "Au", "Au", "Au", "Au", "Au", "Au", "Au", "Au", "Au", "Au", "Au", "Au", "Au", "Au", "Au", "Au", "Au", "Au", "Au", "Au", "Au", "Au", "Au", "Au", "Au", "Au", "Au", "Au", "Au", "Au", "Au", "Au", "Au", "Au", "Au", "Au", "Au", "Au", "Au", "Au", "Au", "Au", "Au", "Au", "Au", "Au", "Au", "Au", "Au", "Au", "Au", "Au", "Au", "Au", "Au", "Au", "Au", "Au", "Au", "Au", "Au", "Au", "Au", "Au", "Au", "Au", "Au", "Au", "Au", "Au", "Au", "Au", "Au", "Au", "Au", "Au", "Au", "Au", "Au", "Au", "Au", "Au", "Au", "Au", "Au", "Au", "Au", "Au", "Au", "Au", "Au", "Au", "Au", "Au", "Au", "Au", "Au", "Au"], "cell": [[8.748961, -2.91632, 0.0], [2.91632, 8.748961, 0.0], [1.749792, -0.583264, 21.268301]], "positions": [[10.526207, 2.264002, 17.208182], [4.684093, 2.327112, 16.847706], [4.674184, 5.304876, 17.207951], [7.659124, 2.337966, 17.210229], [10.451172, -0.59909, 17.207412], [11.932421, 3.810074, 19.191038], [6.125629, 3.748337, 19.205041], [9.05925, 0.8701, 19.289341], [3.245659, 0.915497, 19.188831], [3.271506, 3.769402, 19.191925], [0.018774, 0.001207, 0.010574], [10.532606, -0.584734, 21.27878], [10.524332, 2.340078, 21.271041], [2.928289, 2.911713, 0.018408], [2.920015, 5.836526, 0.010669], [1.5202, 1.441717, 2.098411], [10.181115, 1.48239, 2.097524], [10.206961, 4.336295, 2.100617], [4.393371, 4.381691, 2.000107], [7.326992, 1.503454, 2.084407], [2.926414, 2.98779, 4.081267], [3.001449, 5.850881, 4.082037], [5.793497, 2.913825, 4.07922], [8.778437, -0.053084, 4.081498], [8.768527, 2.92468, 4.441743], [2.686326, 1.989192, 14.716188], [10.850295, 3.246172, 14.715649], [4.344153, 4.324686, 14.715418], [6.682198, 2.663608, 14.71337], [9.05571, 0.869907, 15.075893], [4.681378, 2.329391, 12.634258], [4.146825, 6.405272, 12.732562], [9.359488, -1.122446, 12.734768], [8.755216, 2.871808, 12.718558], [11.051153, 1.176186, 12.731675], [9.642631, -3.206745, 10.644724], [9.061322, 0.867369, 10.63689], [2.629792, 2.049537, 10.64482], [10.822828, 3.202255, 10.644629], [4.391299, 4.384423, 10.652558], [8.771243, 2.922401, 8.655191], [2.401467, 4.075605, 8.557774], [4.697404, 2.379983, 8.570891], [4.093133, 6.374237, 8.554681], [9.305796, -1.153481, 8.556887], [10.766295, 3.262599, 6.573261], [4.396911, 4.381885, 6.213555], [6.770423, 2.588183, 6.576078], [9.108468, 0.927105, 6.574031], [2.602325, 2.005619, 6.5738], [4.693566, -0.652319, 17.208182], [10.516734, 5.243432, 16.847706], [7.590505, -0.527765, 17.207951], [1.826484, -0.578354, 17.210229], [7.534852, 5.233551, 17.207412], [6.09978, 0.893754, 19.191038], [9.041949, -2.084303, 19.205041], [6.142929, 6.702741, 19.289341], [9.0783, 3.831817, 19.188831], [9.104147, 6.685722, 19.191925], [5.851414, 2.917528, 0.010574], [7.616285, 5.247906, 21.27878], [4.691691, -0.576242, 21.271041], [8.760929, 5.828033, 0.018408], [5.836336, 0.003885, 0.010669], [7.352841, 4.358038, 2.098411], [4.348474, -1.433931, 2.097524], [4.374321, 1.419974, 2.100617], [7.309692, -1.450949, 2.000107], [4.410671, 7.336095, 2.084407], [8.759055, 5.90411, 4.081267], [5.917769, 0.018241, 4.082037], [11.626137, 5.830146, 4.07922], [5.862116, 5.779556, 4.081498], [2.935887, 0.008359, 4.441743], [8.518966, 4.905513, 14.716188], [5.017655, 0.329852, 14.715649], [7.260473, -1.507954, 14.715418], [9.598518, -3.169032, 14.71337], [6.139389, 6.702547, 15.075893], [10.514018, 5.245711, 12.634258], [7.063145, 0.572632, 12.732562], [6.443167, 4.710195, 12.734768], [2.922576, -0.044512, 12.718558], [5.218513, -1.740134, 12.731675], [6.72631, 2.625896, 10.644724], [6.145001, 6.700009, 10.63689], [8.462433, 4.965857, 10.64482], [4.990188, 0.285934, 10.644629], [7.307619, -1.448218, 10.652558], [2.938603, 0.00608, 8.655191], [5.317788, -1.757035, 8.557774], [10.530045, 5.296304, 8.570891], [7.009453, 0.541597, 8.554681], [6.389475, 4.67916, 8.556887], [4.933654, 0.346279, 6.573261], [7.313232, -1.450756, 6.213555], [3.854103, 8.420824, 6.576078], [6.192147, 6.759746, 6.574031], [8.434966, 4.92194, 6.5738]]}}, {"cell": "Σ5(100) twist boundary with one Sn", "site": "in place of one Au, 0.0 Å from site 1, with like sites only 2.70 Å apart, 10 neighbours at 2.67–3.09 Å and the next at 3.68", "energy_from_the_grain_eV": -0.454, "k_mesh": [4, 4, 2], "energy_eV": -1309222.4078468322, "stress_GPa": [[1.391, -0.0228, -0.0518], [-0.0228, 1.3903, 0.0418], [-0.0518, 0.0418, -0.0533]], "total_site_moment_bohr_magnetons": 0.0, "start_made_by": "relaxation in the learned potential PET-OMat", "start_angstrom": {"symbols": ["Au", "Au", "Au", "Au", "Au", "Au", "Au", "Au", "Au", "Au", "Au", "Au", "Au", "Au", "Au", "Au", "Au", "Au", "Au", "Au", "Sn", "Au", "Au", "Au", "Au", "Au", "Au", "Au", "Au", "Au", "Au", "Au", "Au", "Au", "Au", "Au", "Au", "Au", "Au", "Au", "Au", "Au", "Au", "Au", "Au", "Au", "Au", "Au", "Au", "Au", "Au", "Au", "Au", "Au", "Au", "Au", "Au", "Au", "Au", "Au", "Au", "Au", "Au", "Au", "Au", "Au", "Au", "Au", "Au", "Au", "Au", "Au", "Au", "Au", "Au", "Au", "Au", "Au", "Au", "Au", "Au", "Au", "Au", "Au", "Au", "Au", "Au", "Au", "Au", "Au", "Au", "Au", "Au", "Au", "Au", "Au", "Au", "Au", "Au", "Au"], "cell": [[8.748961, -2.91632, 0.0], [2.91632, 8.748961, 0.0], [1.749792, -0.583264, 21.268301]], "positions": [[10.524054, 2.262984, 17.204757], [4.67769, 2.337499, 16.853977], [4.674508, 5.309296, 17.209492], [7.654005, 2.346629, 17.213244], [10.445117, -0.592328, 17.208979], [11.931857, 3.811586, 19.179637], [6.124904, 3.760591, 19.211154], [9.051044, 0.877321, 19.284449], [3.2403, 0.928874, 19.186915], [3.272967, 3.780902, 19.195694], [0.010587, 0.005531, -0.014939], [10.52587, -0.57342, 21.262439], [10.53156, 2.345616, 21.255978], [2.923568, 2.937061, 0.031634], [2.930373, 5.846288, 0.024174], [1.484335, 1.472093, 2.078358], [10.161119, 1.520753, 2.13152], [10.240317, 4.352725, 2.095009], [4.427233, 4.409143, 2.010713], [7.29052, 1.478524, 2.025598], [2.912401, 3.035875, 4.131915], [3.074989, 5.927491, 4.121087], [5.855745, 2.870795, 4.07026], [8.68099, 0.01186, 4.074661], [8.81315, 2.941484, 4.465325], [2.682605, 1.9952, 14.722189], [10.850643, 3.253357, 14.71965], [4.339487, 4.330893, 14.720104], [6.678568, 2.67548, 14.720426], [9.051204, 0.877416, 15.076773], [4.67999, 2.335635, 12.642547], [4.147788, 6.409245, 12.740184], [9.357283, -1.118263, 12.741365], [8.756088, 2.874576, 12.727849], [11.050369, 1.17761, 12.739263], [9.643666, -3.208848, 10.657159], [9.063379, 0.864919, 10.647877], [2.631326, 2.0452, 10.653576], [10.823429, 3.197089, 10.659637], [4.394022, 4.382685, 10.663004], [8.778417, 2.918995, 8.669027], [2.398669, 4.057061, 8.574036], [4.699799, 2.381501, 8.57904], [4.098088, 6.369474, 8.586388], [9.302604, -1.172154, 8.571777], [10.77498, 3.22883, 6.601429], [4.465477, 4.408075, 6.27362], [6.784565, 2.594811, 6.590723], [9.090964, 0.901028, 6.597557], [2.586942, 1.972455, 6.570609], [4.687563, -0.641738, 17.208521], [10.512266, 5.250126, 16.846254], [7.583419, -0.512939, 17.203117], [1.827539, -0.574206, 17.205293], [7.528827, 5.241733, 17.203579], [6.088485, 0.907402, 19.190169], [9.035249, -2.081003, 19.187362], [6.142174, 6.712385, 19.28564], [9.078271, 3.838861, 19.176172], [9.100193, 6.693471, 19.175918], [5.844066, 2.927535, -0.001197], [7.624159, 5.262877, 21.261688], [4.684542, -0.557295, 21.267309], [8.761157, 5.825947, -0.001569], [5.816314, -0.000918, -0.01427], [7.383901, 4.338249, 2.07765], [4.350107, -1.455507, 2.076639], [4.344726, 1.430028, 2.113904], [7.293323, -1.454841, 1.981423], [4.430039, 7.361144, 2.083679], [8.792341, 5.869289, 4.078681], [5.846211, -0.029312, 4.070834], [11.644804, 5.895748, 4.083579], [5.932218, 5.73074, 4.102816], [2.915208, -0.085643, 4.440528], [8.518345, 4.91041, 14.71826], [5.017151, 0.342557, 14.721654], [7.253938, -1.501089, 14.718029], [9.592079, -3.159722, 14.717215], [6.137108, 6.710357, 15.074724], [10.514758, 5.248991, 12.642882], [7.061738, 0.581451, 12.741456], [6.443101, 4.716419, 12.742456], [2.921213, -0.037863, 12.728874], [5.217443, -1.73135, 12.740662], [6.729326, 2.630665, 10.658144], [6.151056, 6.70692, 10.652915], [8.468612, 4.969078, 10.660879], [4.989259, 0.29187, 10.654837], [7.308838, -1.445091, 10.667229], [2.939228, 0.000759, 8.66293], [5.330846, -1.75347, 8.5731], [10.530606, 5.286056, 8.589015], [7.010171, 0.548516, 8.580557], [6.412784, 4.684121, 8.587614], [4.945422, 0.349608, 6.589155], [7.299433, -1.449164, 6.223593], [3.833884, 8.385617, 6.584973], [6.20542, 6.760225, 6.596677], [8.451895, 4.926338, 6.588958]]}, "relaxed_by_dft_angstrom": {"symbols": ["Au", "Au", "Au", "Au", "Au", "Au", "Au", "Au", "Au", "Au", "Au", "Au", "Au", "Au", "Au", "Au", "Au", "Au", "Au", "Au", "Sn", "Au", "Au", "Au", "Au", "Au", "Au", "Au", "Au", "Au", "Au", "Au", "Au", "Au", "Au", "Au", "Au", "Au", "Au", "Au", "Au", "Au", "Au", "Au", "Au", "Au", "Au", "Au", "Au", "Au", "Au", "Au", "Au", "Au", "Au", "Au", "Au", "Au", "Au", "Au", "Au", "Au", "Au", "Au", "Au", "Au", "Au", "Au", "Au", "Au", "Au", "Au", "Au", "Au", "Au", "Au", "Au", "Au", "Au", "Au", "Au", "Au", "Au", "Au", "Au", "Au", "Au", "Au", "Au", "Au", "Au", "Au", "Au", "Au", "Au", "Au", "Au", "Au", "Au", "Au"], "cell": [[8.748961, -2.91632, 0.0], [2.91632, 8.748961, 0.0], [1.749792, -0.583264, 21.268301]], "positions": [[10.520567, 2.271854, 17.210847], [4.681858, 2.338623, 16.851077], [4.668473, 5.317703, 17.202121], [7.655783, 2.351142, 17.209677], [10.446245, -0.586527, 17.209647], [11.936956, 3.811261, 19.18905], [6.123036, 3.760252, 19.200094], [9.049325, 0.88066, 19.284557], [3.238893, 0.929083, 19.18867], [3.272544, 3.781709, 19.189865], [0.008707, 0.00413, -0.00561], [10.523976, -0.570505, 21.263429], [10.534555, 2.343236, 21.265411], [2.925903, 2.932393, 0.01789], [2.929024, 5.840564, 0.025818], [1.487461, 1.463925, 2.071136], [10.166983, 1.505497, 2.139776], [10.229475, 4.347935, 2.101187], [4.420936, 4.401992, 2.001665], [7.301847, 1.495196, 2.037646], [2.934669, 2.981274, 4.119529], [3.040969, 5.873065, 4.10113], [5.848829, 2.899905, 4.06344], [8.71721, -0.008228, 4.071689], [8.777945, 2.957563, 4.469777], [2.687434, 1.990963, 14.723551], [10.856487, 3.250132, 14.720488], [4.343635, 4.328505, 14.715675], [6.680647, 2.673859, 14.715235], [9.054039, 0.876882, 15.078969], [4.680892, 2.33081, 12.641013], [4.14868, 6.408213, 12.73805], [9.360187, -1.118327, 12.742551], [8.759043, 2.86914, 12.730957], [11.051413, 1.175008, 12.738495], [9.642183, -3.205963, 10.654778], [9.059819, 0.863976, 10.646776], [2.629233, 2.047056, 10.652801], [10.822152, 3.198159, 10.659938], [4.391225, 4.381115, 10.664489], [8.776819, 2.921794, 8.668376], [2.39553, 4.06408, 8.572478], [4.701319, 2.380381, 8.580588], [4.090401, 6.368126, 8.578905], [9.299653, -1.161057, 8.562685], [10.767974, 3.244572, 6.590556], [4.448705, 4.4093, 6.261343], [6.774278, 2.592258, 6.588374], [9.091012, 0.918185, 6.58934], [2.604494, 1.98481, 6.577278], [4.688849, -0.643048, 17.211606], [10.516342, 5.252277, 16.847847], [7.582679, -0.51388, 17.205898], [1.829792, -0.567956, 17.210505], [7.527225, 5.24229, 17.202561], [6.091058, 0.905261, 19.186628], [9.033332, -2.07871, 19.189841], [6.138523, 6.708694, 19.286303], [9.080543, 3.840324, 19.181273], [9.095626, 6.691307, 19.183893], [5.846058, 2.929397, -0.00261], [7.620831, 5.260395, 21.26913], [4.682947, -0.561663, 21.265247], [8.762515, 5.829174, 0.001774], [5.819411, 0.003194, -0.006174], [7.383001, 4.358117, 2.080695], [4.35128, -1.440097, 2.085494], [4.346663, 1.42612, 2.109981], [7.295225, -1.449098, 1.985411], [4.426677, 7.35879, 2.094093], [8.779252, 5.903562, 4.082417], [5.878856, 0.016883, 4.075751], [11.640779, 5.861876, 4.078429], [5.908012, 5.751652, 4.096077], [2.929044, -0.090493, 4.466547], [8.523756, 4.907776, 14.719084], [5.021593, 0.337818, 14.721521], [7.260774, -1.502745, 14.717679], [9.598171, -3.162611, 14.719198], [6.141651, 6.711646, 15.076703], [10.518995, 5.247941, 12.643716], [7.060655, 0.576082, 12.738389], [6.444509, 4.715678, 12.739976], [2.921735, -0.041748, 12.728498], [5.217518, -1.735232, 12.740457], [6.730159, 2.628526, 10.659053], [6.144685, 6.704229, 10.648035], [8.467584, 4.964363, 10.664653], [4.987024, 0.289082, 10.653912], [7.309576, -1.448905, 10.667501], [2.932658, 0.005428, 8.662861], [5.325277, -1.760186, 8.582777], [10.530839, 5.289996, 8.5891], [7.00952, 0.545349, 8.577766], [6.406779, 4.677956, 8.584192], [4.948486, 0.326972, 6.597569], [7.314456, -1.447572, 6.206959], [3.837716, 8.401005, 6.585299], [6.199868, 6.747956, 6.604177], [8.452386, 4.932932, 6.587447]]}}, {"cell": "Σ5(100) twist boundary with one Sn", "site": "in place of one Au, 0.0 Å from site 2, 12 neighbours at 2.96–3.17 Å and the next at 4.08", "energy_from_the_grain_eV": -0.409, "k_mesh": [4, 4, 2], "energy_eV": -1309222.3598327031, "stress_GPa": [[1.3786, -0.0127, -0.0532], [-0.0127, 1.3456, 0.0192], [-0.0532, 0.0192, -0.1776]], "total_site_moment_bohr_magnetons": 0.0, "start_made_by": "relaxation in the learned potential PET-OMat", "start_angstrom": {"symbols": ["Au", "Au", "Au", "Au", "Au", "Au", "Au", "Au", "Au", "Au", "Au", "Au", "Au", "Au", "Au", "Au", "Au", "Au", "Au", "Au", "Au", "Au", "Au", "Au", "Sn", "Au", "Au", "Au", "Au", "Au", "Au", "Au", "Au", "Au", "Au", "Au", "Au", "Au", "Au", "Au", "Au", "Au", "Au", "Au", "Au", "Au", "Au", "Au", "Au", "Au", "Au", "Au", "Au", "Au", "Au", "Au", "Au", "Au", "Au", "Au", "Au", "Au", "Au", "Au", "Au", "Au", "Au", "Au", "Au", "Au", "Au", "Au", "Au", "Au", "Au", "Au", "Au", "Au", "Au", "Au", "Au", "Au", "Au", "Au", "Au", "Au", "Au", "Au", "Au", "Au", "Au", "Au", "Au", "Au", "Au", "Au", "Au", "Au", "Au", "Au"], "cell": [[8.748961, -2.91632, 0.0], [2.91632, 8.748961, 0.0], [1.749792, -0.583264, 21.268301]], "positions": [[10.536435, 2.263561, 17.20879], [4.684231, 2.331528, 16.850858], [4.679883, 5.307825, 17.210778], [7.669921, 2.340256, 17.207308], [10.455213, -0.595434, 17.210745], [11.940633, 3.810874, 19.18943], [6.129556, 3.74627, 19.19552], [9.063092, 0.87407, 19.287164], [3.256207, 0.91561, 19.177157], [3.275939, 3.768815, 19.191907], [0.030998, 0.005918, -0.003367], [10.532824, -0.59335, 21.263911], [10.52944, 2.341353, 21.261837], [2.935129, 2.903005, 0.004675], [2.934509, 5.832816, -0.004334], [1.515759, 1.429005, 2.091322], [10.19327, 1.460765, 2.060411], [10.231619, 4.347252, 2.064478], [4.395135, 4.381167, 1.997117], [7.306545, 1.490862, 2.0479], [2.896752, 2.971735, 4.085722], [3.03367, 5.835897, 4.084528], [5.759018, 2.928306, 4.081862], [8.763141, -0.085288, 4.084735], [8.764356, 2.924209, 4.452718], [2.681352, 1.996068, 14.721081], [10.842878, 3.255074, 14.721302], [4.333969, 4.331106, 14.724141], [6.67859, 2.675088, 14.721116], [9.055037, 0.877007, 15.077142], [4.681696, 2.342559, 12.648287], [4.144134, 6.411885, 12.749702], [9.351321, -1.110998, 12.751261], [8.750448, 2.881363, 12.718801], [11.044478, 1.187615, 12.740808], [9.642337, -3.205594, 10.673098], [9.058158, 0.879336, 10.643044], [2.622769, 2.056745, 10.674805], [10.817878, 3.208497, 10.648547], [4.387906, 4.393399, 10.67268], [8.77073, 2.926438, 8.642892], [2.405413, 4.082853, 8.575263], [4.681633, 2.375182, 8.610711], [4.107858, 6.390622, 8.592889], [9.316207, -1.162779, 8.598017], [10.809, 3.26318, 6.601981], [4.394381, 4.386743, 6.222838], [6.723204, 2.596561, 6.606738], [9.103099, 0.885588, 6.603434], [2.621619, 2.010978, 6.595778], [4.704607, -0.657852, 17.202002], [10.516643, 5.245024, 16.8524], [7.601352, -0.52429, 17.206661], [1.835227, -0.576219, 17.205383], [7.536082, 5.230704, 17.206201], [6.105971, 0.892181, 19.179352], [9.048799, -2.085744, 19.195726], [6.149612, 6.707704, 19.2806], [9.086445, 3.832283, 19.185048], [9.11094, 6.683411, 19.180572], [5.847155, 2.922215, -0.004224], [7.61856, 5.253602, 21.262689], [4.697331, -0.577284, 21.262712], [8.768612, 5.836983, 0.005686], [5.832948, 0.001908, -0.00626], [7.344459, 4.377236, 2.064025], [4.355792, -1.422314, 2.090486], [4.363961, 1.426343, 2.093143], [7.311422, -1.450352, 1.997642], [4.425015, 7.328655, 2.077066], [8.774926, 5.938038, 4.082736], [5.900912, 0.047717, 4.087232], [11.64339, 5.802076, 4.084106], [5.891159, 5.794942, 4.086595], [2.93521, 0.010165, 4.454878], [8.515425, 4.909973, 14.717708], [5.013847, 0.344124, 14.721026], [7.247117, -1.502013, 14.722657], [9.587573, -3.157932, 14.722112], [6.13757, 6.708098, 15.077994], [10.508323, 5.249581, 12.642881], [7.063584, 0.585139, 12.744824], [6.440369, 4.716416, 12.743676], [2.919187, -0.038721, 12.736346], [5.217135, -1.733765, 12.74362], [6.727581, 2.635371, 10.64852], [6.150668, 6.705468, 10.662765], [8.463361, 4.967049, 10.648229], [4.990697, 0.299144, 10.67335], [7.306786, -1.440932, 10.67484], [2.940005, 0.011203, 8.679739], [5.308746, -1.737162, 8.596761], [10.529273, 5.30533, 8.589571], [7.010808, 0.542363, 8.573734], [6.38497, 4.683707, 8.574493], [4.934033, 0.330031, 6.59395], [7.312065, -1.447985, 6.222733], [3.853393, 8.445702, 6.597805], [6.172332, 6.762981, 6.593561], [8.43957, 4.969949, 6.60347]]}, "relaxed_by_dft_angstrom": {"symbols": ["Au", "Au", "Au", "Au", "Au", "Au", "Au", "Au", "Au", "Au", "Au", "Au", "Au", "Au", "Au", "Au", "Au", "Au", "Au", "Au", "Au", "Au", "Au", "Au", "Sn", "Au", "Au", "Au", "Au", "Au", "Au", "Au", "Au", "Au", "Au", "Au", "Au", "Au", "Au", "Au", "Au", "Au", "Au", "Au", "Au", "Au", "Au", "Au", "Au", "Au", "Au", "Au", "Au", "Au", "Au", "Au", "Au", "Au", "Au", "Au", "Au", "Au", "Au", "Au", "Au", "Au", "Au", "Au", "Au", "Au", "Au", "Au", "Au", "Au", "Au", "Au", "Au", "Au", "Au", "Au", "Au", "Au", "Au", "Au", "Au", "Au", "Au", "Au", "Au", "Au", "Au", "Au", "Au", "Au", "Au", "Au", "Au", "Au", "Au", "Au"], "cell": [[8.748961, -2.91632, 0.0], [2.91632, 8.748961, 0.0], [1.749792, -0.583264, 21.268301]], "positions": [[10.532018, 2.268129, 17.212246], [4.688724, 2.330156, 16.84781], [4.675701, 5.308114, 17.209841], [7.667448, 2.341959, 17.210666], [10.452428, -0.593918, 17.206967], [11.940729, 3.809855, 19.19049], [6.126077, 3.746617, 19.196346], [9.058812, 0.873264, 19.285744], [3.25206, 0.918673, 19.177695], [3.274631, 3.767998, 19.188462], [0.03369, 0.008497, -0.00227], [10.53115, -0.59109, 21.261807], [10.528814, 2.339626, 21.261365], [2.937731, 2.901442, 0.007885], [2.930527, 5.830939, 0.002248], [1.522459, 1.437155, 2.092936], [10.192941, 1.463414, 2.063666], [10.228766, 4.345445, 2.067784], [4.39686, 4.381414, 2.000859], [7.310722, 1.490681, 2.044468], [2.924565, 2.978613, 4.080669], [3.012498, 5.847532, 4.08796], [5.789117, 2.917635, 4.083336], [8.777842, -0.06191, 4.084081], [8.764495, 2.91874, 4.477029], [2.688548, 1.994346, 14.719908], [10.850206, 3.255054, 14.722743], [4.340322, 4.330574, 14.720918], [6.684178, 2.672882, 14.719353], [9.059103, 0.878229, 15.079715], [4.683931, 2.339317, 12.645953], [4.142052, 6.411191, 12.743367], [9.353958, -1.11001, 12.747288], [8.753727, 2.878463, 12.727147], [11.046862, 1.185083, 12.741796], [9.639032, -3.199802, 10.667134], [9.05963, 0.878171, 10.646448], [2.62577, 2.055059, 10.669798], [10.815977, 3.210359, 10.65375], [4.386557, 4.390606, 10.670332], [8.768569, 2.928658, 8.658395], [2.407981, 4.079156, 8.576957], [4.683529, 2.37189, 8.605444], [4.102779, 6.392375, 8.586317], [9.316822, -1.159268, 8.588474], [10.797563, 3.259298, 6.611026], [4.395621, 4.387517, 6.20971], [6.73231, 2.605046, 6.617922], [9.097292, 0.894808, 6.611536], [2.612949, 2.010665, 6.585838], [4.698973, -0.655144, 17.207564], [10.519548, 5.248896, 16.849967], [7.596748, -0.522386, 17.206279], [1.830942, -0.574152, 17.2059], [7.533435, 5.231761, 17.207802], [6.104605, 0.892533, 19.183106], [9.046003, -2.085516, 19.193911], [6.143734, 6.705253, 19.281231], [9.08508, 3.835957, 19.186282], [9.109231, 6.683316, 19.181853], [5.84741, 2.923847, -0.001753], [7.614191, 5.256957, 21.264275], [4.694205, -0.577939, 21.261467], [8.772048, 5.833701, 0.00788], [5.830051, -0.003237, -0.002558], [7.345615, 4.37556, 2.062805], [4.353821, -1.429984, 2.090666], [4.370452, 1.419552, 2.096973], [7.314994, -1.452685, 1.999841], [4.420036, 7.335476, 2.081302], [8.763207, 5.910617, 4.084411], [5.910048, 0.023955, 4.078097], [11.638185, 5.823419, 4.078551], [5.869834, 5.791158, 4.080119], [2.937398, 0.009846, 4.457644], [8.519842, 4.909799, 14.720942], [5.018803, 0.339092, 14.722342], [7.254802, -1.501107, 14.719492], [9.593167, -3.156525, 14.717913], [6.137272, 6.706996, 15.08102], [10.510432, 5.251329, 12.644074], [7.061429, 0.58167, 12.741635], [6.440483, 4.717274, 12.745673], [2.919832, -0.03967, 12.732839], [5.215232, -1.735386, 12.743912], [6.72768, 2.632328, 10.655248], [6.141003, 6.706793, 10.658744], [8.458266, 4.96928, 10.657429], [4.98646, 0.293276, 10.668932], [7.304958, -1.441276, 10.671064], [2.935971, 0.011554, 8.669051], [5.301183, -1.736618, 8.593003], [10.528685, 5.312406, 8.592166], [7.005961, 0.538293, 8.576064], [6.378672, 4.687537, 8.579196], [4.9379, 0.344002, 6.58187], [7.312886, -1.448037, 6.206934], [3.852067, 8.433242, 6.587998], [6.185736, 6.762577, 6.583872], [8.445729, 4.963555, 6.615959]]}}, {"cell": "Σ5(100) twist boundary with one Sn", "site": "in place of one Au, 0.1 Å from site 3, 12 neighbours at 2.84–3.14 Å and the next at 4.01", "energy_from_the_grain_eV": -0.193, "k_mesh": [4, 4, 2], "energy_eV": -1309222.1451985147, "stress_GPa": [[1.4391, 0.0137, -0.0531], [0.0137, 1.3665, -0.0542], [-0.0531, -0.0542, -0.135]], "total_site_moment_bohr_magnetons": 0.0, "start_made_by": "relaxation in the learned potential PET-OMat", "start_angstrom": {"symbols": ["Au", "Au", "Au", "Au", "Au", "Au", "Au", "Au", "Au", "Au", "Au", "Au", "Au", "Au", "Au", "Au", "Au", "Au", "Au", "Au", "Au", "Au", "Au", "Au", "Au", "Au", "Au", "Au", "Au", "Au", "Au", "Au", "Au", "Au", "Au", "Au", "Au", "Au", "Au", "Au", "Au", "Au", "Au", "Au", "Au", "Au", "Au", "Au", "Au", "Au", "Au", "Au", "Au", "Au", "Au", "Au", "Au", "Au", "Au", "Au", "Au", "Au", "Au", "Au", "Au", "Au", "Au", "Au", "Au", "Sn", "Au", "Au", "Au", "Au", "Au", "Au", "Au", "Au", "Au", "Au", "Au", "Au", "Au", "Au", "Au", "Au", "Au", "Au", "Au", "Au", "Au", "Au", "Au", "Au", "Au", "Au", "Au", "Au", "Au", "Au"], "cell": [[8.748961, -2.91632, 0.0], [2.91632, 8.748961, 0.0], [1.749792, -0.583264, 21.268301]], "positions": [[10.547841, 2.235119, 17.190485], [4.685134, 2.327503, 16.84699], [4.683188, 5.286268, 17.213811], [7.672687, 2.320545, 17.199765], [10.442185, -0.631429, 17.199998], [11.93767, 3.777044, 19.196897], [6.131501, 3.718957, 19.197709], [9.064652, 0.847555, 19.280302], [3.243571, 0.887245, 19.180013], [3.269357, 3.735703, 19.180544], [0.009667, -0.032753, 0.003396], [10.526825, -0.619251, 21.266915], [10.520873, 2.302842, 21.266954], [2.924869, 2.876713, 0.004685], [2.921668, 5.792849, 0.011526], [1.512443, 1.41667, 2.092434], [10.163748, 1.43722, 2.094945], [10.168607, 4.289018, 2.110476], [4.390983, 4.299087, 2.010953], [7.321229, 1.450635, 2.090266], [2.916273, 2.93234, 4.076116], [2.981715, 5.767666, 4.105443], [5.77122, 2.81592, 4.10763], [8.770439, -0.080439, 4.107537], [8.754038, 2.915683, 4.448698], [2.695955, 2.021405, 14.713231], [10.848088, 3.278009, 14.720159], [4.340936, 4.353099, 14.711376], [6.684743, 2.703561, 14.718754], [9.059437, 0.880035, 15.072506], [4.688185, 2.362832, 12.639281], [4.148624, 6.446144, 12.741732], [9.365284, -1.085748, 12.739726], [8.758294, 2.909068, 12.720722], [11.053107, 1.215687, 12.73408], [9.647357, -3.157867, 10.654817], [9.06724, 0.913071, 10.645838], [2.635793, 2.095503, 10.651867], [10.827149, 3.248118, 10.652255], [4.391738, 4.429022, 10.664153], [8.78119, 2.970155, 8.664092], [2.403431, 4.138272, 8.562791], [4.703379, 2.430983, 8.590913], [4.091334, 6.427416, 8.567668], [9.308947, -1.093631, 8.579548], [10.764673, 3.341904, 6.573267], [4.383547, 4.386626, 6.243433], [6.78429, 2.660735, 6.602829], [9.112563, 0.978028, 6.573679], [2.602269, 2.059536, 6.607657], [4.69295, -0.671865, 17.195349], [10.513465, 5.244593, 16.844002], [7.588134, -0.535633, 17.203725], [1.820499, -0.60616, 17.210434], [7.534343, 5.208955, 17.199723], [6.101194, 0.875909, 19.16969], [9.035299, -2.111026, 19.19199], [6.1471, 6.677052, 19.279119], [9.099703, 3.798968, 19.163546], [9.104698, 6.656689, 19.176549], [5.849814, 2.866552, -0.001569], [7.627841, 5.18298, 21.246952], [4.706253, -0.606143, 21.242043], [8.761218, 5.789492, 0.015857], [5.840843, -0.040814, -0.002981], [7.321416, 4.288668, 2.10015], [4.35309, -1.505526, 2.092683], [4.381544, 1.357966, 2.087754], [7.314234, -1.480582, 2.005132], [4.425371, 7.288288, 2.151657], [8.764998, 5.853708, 4.076476], [5.898924, -0.053573, 4.088637], [11.597639, 5.796313, 4.11703], [5.908076, 5.673828, 4.156433], [2.954502, 0.034101, 4.488764], [8.52163, 4.941728, 14.706963], [5.025326, 0.358724, 14.722886], [7.262608, -1.482588, 14.705861], [9.602653, -3.132462, 14.720543], [6.137744, 6.716195, 15.072604], [10.519401, 5.278763, 12.636546], [7.068299, 0.614454, 12.739758], [6.444448, 4.749017, 12.737427], [2.927651, -0.008207, 12.724533], [5.221089, -1.698353, 12.730984], [6.733971, 2.677321, 10.653615], [6.14538, 6.747881, 10.648025], [8.465013, 5.015906, 10.647897], [4.99814, 0.334525, 10.651569], [7.310644, -1.402354, 10.663324], [2.947506, 0.05182, 8.666608], [5.316895, -1.691157, 8.566416], [10.527906, 5.349766, 8.588812], [7.019952, 0.598142, 8.567196], [6.387949, 4.741639, 8.577051], [4.955255, 0.421276, 6.579916], [7.300353, -1.41664, 6.24679], [3.853362, 8.491343, 6.607579], [6.179873, 6.818106, 6.584908], [8.424186, 4.983517, 6.600548]]}, "relaxed_by_dft_angstrom": {"symbols": ["Au", "Au", "Au", "Au", "Au", "Au", "Au", "Au", "Au", "Au", "Au", "Au", "Au", "Au", "Au", "Au", "Au", "Au", "Au", "Au", "Au", "Au", "Au", "Au", "Au", "Au", "Au", "Au", "Au", "Au", "Au", "Au", "Au", "Au", "Au", "Au", "Au", "Au", "Au", "Au", "Au", "Au", "Au", "Au", "Au", "Au", "Au", "Au", "Au", "Au", "Au", "Au", "Au", "Au", "Au", "Au", "Au", "Au", "Au", "Au", "Au", "Au", "Au", "Au", "Au", "Au", "Au", "Au", "Au", "Sn", "Au", "Au", "Au", "Au", "Au", "Au", "Au", "Au", "Au", "Au", "Au", "Au", "Au", "Au", "Au", "Au", "Au", "Au", "Au", "Au", "Au", "Au", "Au", "Au", "Au", "Au", "Au", "Au", "Au", "Au"], "cell": [[8.748961, -2.91632, 0.0], [2.91632, 8.748961, 0.0], [1.749792, -0.583264, 21.268301]], "positions": [[10.538135, 2.243677, 17.193231], [4.685986, 2.325318, 16.842009], [4.676276, 5.291163, 17.211799], [7.66222, 2.314041, 17.201794], [10.449244, -0.625102, 17.195621], [11.936685, 3.779701, 19.195854], [6.12152, 3.715356, 19.195075], [9.061267, 0.842407, 19.276327], [3.252932, 0.892322, 19.173921], [3.266439, 3.742806, 19.180465], [0.018364, -0.026264, 0.004128], [10.528536, -0.616452, 21.259962], [10.515696, 2.30216, 21.26486], [2.925932, 2.879564, 0.006775], [2.919946, 5.803661, 0.01905], [1.512216, 1.422814, 2.094404], [10.165077, 1.443989, 2.090387], [10.163786, 4.295263, 2.113731], [4.392805, 4.304187, 2.001713], [7.31924, 1.450984, 2.082741], [2.92114, 2.938095, 4.073903], [2.97854, 5.777684, 4.090826], [5.777826, 2.828861, 4.099658], [8.774759, -0.071893, 4.103095], [8.749663, 2.910121, 4.456477], [2.699667, 2.021495, 14.708501], [10.853399, 3.279, 14.720051], [4.344213, 4.354622, 14.710158], [6.685011, 2.702553, 14.718604], [9.057431, 0.882622, 15.075335], [4.690219, 2.366656, 12.636768], [4.149377, 6.447687, 12.740566], [9.365101, -1.082515, 12.738619], [8.757579, 2.9115, 12.722603], [11.051231, 1.217329, 12.736293], [9.648242, -3.158569, 10.652581], [9.063265, 0.914765, 10.648118], [2.635088, 2.097963, 10.652462], [10.826659, 3.2485, 10.651733], [4.388675, 4.43072, 10.664404], [8.77822, 2.969428, 8.666141], [2.398151, 4.134416, 8.565238], [4.699866, 2.432238, 8.586826], [4.092446, 6.42331, 8.566219], [9.306546, -1.099404, 8.582466], [10.770589, 3.326449, 6.571479], [4.382661, 4.391046, 6.230238], [6.77843, 2.65105, 6.599901], [9.104869, 0.96975, 6.580642], [2.5996, 2.059596, 6.606902], [4.70109, -0.676793, 17.198886], [10.518713, 5.241902, 16.843063], [7.592346, -0.545726, 17.2058], [1.829027, -0.601297, 17.208237], [7.529953, 5.204114, 17.202109], [6.105649, 0.864253, 19.176662], [9.040943, -2.112889, 19.187026], [6.145782, 6.675744, 19.284943], [9.090423, 3.795288, 19.165972], [9.104435, 6.648938, 19.184153], [5.847905, 2.864767, -0.002092], [7.62266, 5.183308, 21.252604], [4.701415, -0.607061, 21.253391], [8.764705, 5.786116, 0.0161], [5.841315, -0.042376, -0.000484], [7.323788, 4.294646, 2.102615], [4.348992, -1.502075, 2.091203], [4.375806, 1.354328, 2.095799], [7.314923, -1.483211, 1.999691], [4.424996, 7.300444, 2.15624], [8.758696, 5.866489, 4.07935], [5.910507, -0.041859, 4.088211], [11.606468, 5.799114, 4.111634], [5.888337, 5.694967, 4.138129], [2.959259, 0.034503, 4.514794], [8.525185, 4.940266, 14.710658], [5.021312, 0.355053, 14.72128], [7.262507, -1.483126, 14.706605], [9.60771, -3.128979, 14.719118], [6.141069, 6.715714, 15.076953], [10.522174, 5.280817, 12.636127], [7.067403, 0.614655, 12.742113], [6.444364, 4.751257, 12.739194], [2.928151, -0.006428, 12.719534], [5.219738, -1.700152, 12.733123], [6.730389, 2.677709, 10.652899], [6.144727, 6.746069, 10.645267], [8.464714, 5.013955, 10.653335], [4.996308, 0.333744, 10.652853], [7.308195, -1.403348, 10.666428], [2.949686, 0.051818, 8.667929], [5.318805, -1.701439, 8.56864], [10.529909, 5.34558, 8.588266], [7.015239, 0.594253, 8.572401], [6.388399, 4.734309, 8.577104], [4.957512, 0.408756, 6.584322], [7.308314, -1.424153, 6.237221], [3.857472, 8.481701, 6.60804], [6.187924, 6.802705, 6.586992], [8.434217, 4.968733, 6.597278]]}}, {"cell": "Σ5(100) twist boundary with one Sn", "site": "interstitial, 9 neighbours at 2.64–2.98 Å and the next at 3.49", "energy_from_the_grain_eV": 0.021, "k_mesh": [4, 4, 2], "energy_eV": -1322385.2920805127, "stress_GPa": [[-0.4294, -0.0738, 0.1615], [-0.0738, -0.6602, -0.1678], [0.1615, -0.1678, -1.735]], "total_site_moment_bohr_magnetons": 0.0, "start_made_by": "relaxation in the learned potential PET-OMat", "start_angstrom": {"symbols": ["Au", "Au", "Au", "Au", "Au", "Au", "Au", "Au", "Au", "Au", "Au", "Au", "Au", "Au", "Au", "Au", "Au", "Au", "Au", "Au", "Au", "Au", "Au", "Au", "Au", "Au", "Au", "Au", "Au", "Au", "Au", "Au", "Au", "Au", "Au", "Au", "Au", "Au", "Au", "Au", "Au", "Au", "Au", "Au", "Au", "Au", "Au", "Au", "Au", "Au", "Au", "Au", "Au", "Au", "Au", "Au", "Au", "Au", "Au", "Au", "Au", "Au", "Au", "Au", "Au", "Au", "Au", "Au", "Au", "Au", "Au", "Au", "Au", "Au", "Au", "Au", "Au", "Au", "Au", "Au", "Au", "Au", "Au", "Au", "Au", "Au", "Au", "Au", "Au", "Au", "Au", "Au", "Au", "Au", "Au", "Au", "Au", "Au", "Au", "Au", "Sn"], "cell": [[8.748961, -2.91632, 0.0], [2.91632, 8.748961, 0.0], [1.749792, -0.583264, 21.268301]], "positions": [[10.363745, 2.380198, 17.29326], [4.826687, 3.09326, 16.998535], [4.324124, 5.880687, 16.798048], [7.561257, 2.113522, 17.271833], [10.766863, -0.343703, 17.226985], [11.865481, 3.886408, 19.259484], [6.105839, 3.775783, 19.405576], [9.028021, 0.93936, 19.383459], [3.055181, 1.012387, 19.470924], [3.251434, 3.926788, 19.323266], [-0.071695, -0.017373, 0.100112], [10.457824, -0.455231, 21.463442], [10.474654, 2.426472, 21.324829], [2.889806, 2.959375, 0.121691], [2.881414, 5.913069, 0.066089], [1.448913, 1.477353, 2.130946], [10.150314, 1.547678, 2.18366], [10.13807, 4.384358, 2.165451], [4.356293, 4.421249, 2.043935], [7.268194, 1.573322, 2.152674], [2.853141, 3.026725, 4.14596], [2.977794, 5.890965, 4.105265], [5.744003, 2.951269, 4.13567], [8.701962, -0.040383, 4.082891], [8.769139, 2.918182, 4.461149], [2.765843, 1.880257, 14.683997], [10.952891, 3.120438, 14.707028], [4.448588, 4.252243, 14.545361], [6.778064, 2.574071, 14.705416], [9.174365, 0.86734, 15.072758], [4.782802, 2.238329, 12.580249], [4.202061, 6.30649, 12.605283], [9.513573, -1.296247, 12.643757], [8.887416, 2.795926, 12.709267], [11.107682, 1.0384, 12.696845], [9.721961, -3.332392, 10.583058], [9.170537, 0.768868, 10.59323], [2.732051, 1.943771, 10.595427], [10.897933, 3.096186, 10.612868], [4.470458, 4.284743, 10.607163], [8.833613, 2.829638, 8.634448], [2.472662, 3.973281, 8.544546], [4.779715, 2.293031, 8.563496], [4.169146, 6.279471, 8.524942], [9.379294, -1.262245, 8.525617], [10.799748, 3.170779, 6.601796], [4.418598, 4.346353, 6.247852], [6.828906, 2.487331, 6.55656], [9.192163, 0.835501, 6.566518], [2.671941, 1.907272, 6.579994], [4.046731, 0.515461, 16.980936], [10.468918, 5.121032, 16.808878], [7.992727, -0.679127, 17.27905], [1.425351, -0.172923, 17.419884], [7.020423, 4.865075, 17.020124], [5.963123, 0.892738, 19.199215], [8.900155, -1.940344, 19.581299], [6.051245, 6.756224, 19.069948], [8.95721, 3.979447, 19.148793], [8.958574, 6.809605, 19.234277], [5.84091, 2.986475, 0.096914], [7.516601, 5.340369, 21.284681], [4.573823, -0.545145, 21.291602], [8.602608, 5.847673, 0.109642], [5.687054, 0.13857, 0.12975], [7.301959, 4.399308, 2.182003], [4.272748, -1.391318, 2.136983], [4.276915, 1.475213, 2.190355], [7.211309, -1.432676, 2.042858], [4.355889, 7.377349, 2.122753], [8.687352, 5.960722, 4.149444], [5.872696, 0.061412, 4.095188], [11.581939, 5.863166, 4.111145], [5.794692, 5.808472, 4.101038], [2.92498, -0.001083, 4.450728], [8.585218, 4.800265, 14.688222], [5.196724, 0.235281, 14.525074], [7.625787, -1.544716, 14.652193], [9.809572, -3.378241, 14.69854], [6.213831, 6.575797, 14.745484], [10.620246, 5.14228, 12.641878], [7.246026, 0.497046, 12.670052], [6.568918, 4.566957, 12.613062], [3.052429, -0.139968, 12.622077], [5.399789, -1.867181, 12.62745], [6.831052, 2.514355, 10.610897], [6.251547, 6.594858, 10.580238], [8.578648, 4.857483, 10.596154], [5.098909, 0.190081, 10.604447], [7.423494, -1.544521, 10.617538], [3.002492, -0.089933, 8.634413], [5.403598, -1.847289, 8.553347], [10.605889, 5.210092, 8.548498], [7.101928, 0.456284, 8.537539], [6.460083, 4.576748, 8.531886], [4.984823, 0.264628, 6.607232], [7.338539, -1.484957, 6.238879], [3.90333, 8.308147, 6.541299], [6.283308, 6.684459, 6.580114], [8.49934, 4.838446, 6.580925], [8.43036, 7.083349, 16.527662]]}, "relaxed_by_dft_angstrom": {"symbols": ["Au", "Au", "Au", "Au", "Au", "Au", "Au", "Au", "Au", "Au", "Au", "Au", "Au", "Au", "Au", "Au", "Au", "Au", "Au", "Au", "Au", "Au", "Au", "Au", "Au", "Au", "Au", "Au", "Au", "Au", "Au", "Au", "Au", "Au", "Au", "Au", "Au", "Au", "Au", "Au", "Au", "Au", "Au", "Au", "Au", "Au", "Au", "Au", "Au", "Au", "Au", "Au", "Au", "Au", "Au", "Au", "Au", "Au", "Au", "Au", "Au", "Au", "Au", "Au", "Au", "Au", "Au", "Au", "Au", "Au", "Au", "Au", "Au", "Au", "Au", "Au", "Au", "Au", "Au", "Au", "Au", "Au", "Au", "Au", "Au", "Au", "Au", "Au", "Au", "Au", "Au", "Au", "Au", "Au", "Au", "Au", "Au", "Au", "Au", "Au", "Sn"], "cell": [[8.748961, -2.91632, 0.0], [2.91632, 8.748961, 0.0], [1.749792, -0.583264, 21.268301]], "positions": [[10.370643, 2.363329, 17.28288], [4.828857, 3.129653, 17.012523], [4.33998, 5.910799, 16.765554], [7.564573, 2.11054, 17.26021], [10.753835, -0.352033, 17.219814], [11.863317, 3.866571, 19.246836], [6.102401, 3.765787, 19.399679], [9.024236, 0.941454, 19.3778], [3.066811, 0.989807, 19.469929], [3.242674, 3.910533, 19.327469], [-0.065166, -0.023696, 0.101639], [10.459094, -0.459435, 21.456671], [10.462829, 2.423443, 21.32188], [2.881909, 2.957421, 0.126785], [2.881138, 5.909013, 0.067333], [1.448255, 1.475282, 2.142436], [10.148092, 1.552034, 2.174975], [10.134845, 4.381676, 2.168936], [4.354987, 4.425135, 2.046718], [7.268457, 1.584888, 2.162394], [2.84339, 3.037702, 4.146393], [2.982161, 5.897195, 4.108935], [5.731491, 2.948986, 4.136547], [8.699151, -0.039494, 4.081015], [8.766218, 2.921864, 4.45562], [2.760375, 1.889519, 14.674856], [10.955481, 3.129721, 14.701999], [4.437975, 4.234499, 14.538488], [6.7603, 2.56061, 14.70577], [9.170843, 0.859168, 15.055736], [4.780183, 2.22783, 12.575702], [4.19918, 6.310522, 12.605105], [9.497036, -1.275176, 12.664754], [8.875629, 2.785588, 12.714007], [11.111222, 1.054534, 12.677404], [9.715799, -3.31655, 10.593197], [9.164078, 0.770378, 10.590307], [2.72683, 1.949459, 10.596101], [10.892451, 3.103314, 10.604935], [4.472776, 4.28114, 10.607707], [8.832696, 2.824606, 8.630723], [2.480815, 3.977763, 8.542291], [4.786091, 2.293226, 8.554554], [4.171843, 6.283763, 8.534721], [9.385933, -1.255459, 8.52436], [10.80353, 3.177744, 6.603825], [4.420655, 4.345576, 6.248628], [6.835534, 2.484394, 6.551086], [9.201161, 0.836456, 6.562736], [2.684452, 1.907704, 6.580108], [4.063426, 0.537088, 16.972764], [10.479719, 5.125799, 16.793067], [7.992889, -0.673505, 17.272143], [1.458796, -0.176851, 17.419836], [7.015803, 4.879646, 17.033599], [5.963041, 0.897008, 19.210554], [8.913693, -1.953444, 19.566186], [6.049497, 6.735129, 19.103979], [8.964237, 4.000581, 19.126439], [8.969787, 6.825513, 19.258556], [5.834219, 2.983556, 0.091223], [7.521412, 5.333492, 21.289881], [4.581249, -0.545936, 21.309963], [8.6179, 5.842356, 0.099434], [5.711684, 0.137613, 0.136247], [7.294059, 4.406759, 2.173447], [4.277515, -1.391545, 2.135442], [4.274757, 1.47516, 2.19167], [7.219215, -1.436061, 2.038306], [4.359772, 7.377569, 2.138232], [8.687204, 5.958082, 4.143879], [5.874122, 0.058657, 4.089641], [11.579452, 5.862197, 4.116354], [5.801573, 5.803903, 4.10814], [2.92769, -0.002163, 4.451915], [8.579765, 4.785349, 14.702419], [5.174066, 0.225975, 14.525542], [7.579049, -1.564251, 14.665594], [9.813944, -3.358236, 14.710059], [6.235763, 6.561117, 14.715573], [10.61646, 5.141632, 12.646871], [7.230307, 0.486695, 12.673201], [6.565503, 4.561515, 12.612362], [3.035261, -0.14186, 12.619333], [5.389796, -1.87321, 12.627471], [6.829522, 2.511507, 10.605414], [6.248252, 6.593372, 10.579487], [8.579571, 4.853442, 10.599614], [5.094785, 0.188992, 10.602023], [7.423396, -1.546016, 10.622948], [3.002919, -0.087331, 8.640735], [5.407759, -1.847713, 8.557829], [10.609792, 5.212498, 8.549341], [7.102951, 0.449098, 8.534214], [6.462782, 4.577813, 8.529306], [4.988953, 0.261624, 6.604029], [7.343408, -1.491138, 6.238748], [3.910174, 8.315492, 6.547702], [6.285725, 6.685344, 6.587622], [8.502762, 4.838501, 6.582775], [8.419859, 7.106402, 16.564013]]}}], "run_times": ["r²SCAN equation of state in the DFT code (1 atoms): 14 s on 16 vCPUs (Intel Xeon).", "vibrations with the learned potential PET-OMat (108 atoms): 68 s on 16 vCPUs (Intel Xeon).", "search for sites, and vibrations, with the learned potential PET-OMat, 4 runs (96 to 108 atoms): 124 to 226 s each on 16 vCPUs (AMD EPYC, Intel Xeon).", "r²SCAN relaxation, 7 runs (96 to 108 atoms): 89 to 301 s each on 16 vCPUs (AMD EPYC, Intel Xeon).", "search for the boundary's structure with the learned potential PET-OMat, 3 runs (96 to 100 atoms): 54 to 71 s each on 16 vCPUs (AMD EPYC, Intel Xeon).", "r²SCAN relaxation, 8 runs (96 to 101 atoms): 173 to 426 s each on 60 vCPUs (AMD EPYC, Intel Xeon)."]}